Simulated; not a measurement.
{"material": "La in Au at 750 K", "family": "solutes at the grain boundaries of liners, plugs and other chip metals", "design": {"metal": "Au", "solute": "La", "kelvin": 750}, "subject": "A solute's segregation to high-angle grain boundaries of a metal", "method": "The DFT code: r²SCAN with PAW at 420 eV and Gaussian smearing of 0.2 eV, extrapolated to none, with spin where the host is Co, and a starting spin on solutes that may keep one. One solute lies in a crystal of 96 to 128 atoms, or at one of three high-angle boundaries in a periodic bicrystal of 80 to 112. The learned potential PET-OMat (or PET-MAD, for Ti, and for O and F in Co, Mo and W) picks up to four sites at each, and DFT relaxes them. The boundaries' widths, the harmonic vibrations and the thermal expansion come from such a potential. White and Coghlan's isotherm combines the sites. Each energy is corrected, from DFT's stress, for the strain that the cell would release if the grain could swell or the boundary widen. The boundary's stiffness is the potential's.", "check_against_measurements": {"summary": "No usable free energy of one solute was found measured in any of these metals, so the checks are on others. On fourteen pairs in Cu, Ni, Al, Pt and Nb, the change between two solutes was 0.28 eV off, against 0.46 for predicting no change, and on ten in Fe it was 0.55 against 0.35, mostly since P and S were 1.1 and 0.7 eV too strong, with nearly every large change in the right direction. The measured values were about 0.6 of ours, so the error grows with the strength. Four pairs in hcp metals were checked, which is too few for a verdict. Ca and Y in Mg (−0.37 and −0.25 eV) were near the −0.32 and −0.27 that we derived from single boundaries' profiles (Mouhib 2024, whose own value from the peak is about −0.16, and Robson 2016). Co and Cr in Zr were too strong by 1.2 and 0.5 eV, against tracer diffusion's −0.07 and 0 (Corvalán Moya 2007), and the cause is unchecked. In an as-grown Ru film, which needn't be at equilibrium, one impurity that segregates in our calculation wasn't enriched at the boundaries (Wang and co-workers). Nothing checks the deepest site or the added volume, and the clean boundaries' energies, which the reports print, failed a check against hot metals, by threefold in W and Mo.", "properties": {"free energy of segregation to the boundaries": {"bar": "unchecked", "least_change_taken_as_resolved": "0.7 eV"}}, "failed": {"a clean boundary's energy": "an error in a change of 0.60 in the logarithm, against a bar of 0.30 and 0.50 for predicting no change"}}, "limits": "Three ordered boundaries stand for a polycrystal's. The sites fill independently, so solutes neither attract nor repel one another, beyond their own images 5 to 10 Å away. Whether the solute would dissolve or precipitate isn't tested. A site is set aside if the boundary rebuilds around it and stays so without the solute. In the small cell one grain can slide about 1 Å towards a solute. Such sites are kept, and their number is rough. A solute with no preference comes out near −0.05 eV, since the sites that are counted can make several monolayers. The boundaries in Ti, hcp Co and Au include twins or other boundaries of low energy, since some that are more general rebuild in the potential. r²SCAN in the DFT code gives hcp Co a fault of −75 mJ/m², against a measured 27 (Korner 1983), and magnetises Pd, which is held nonmagnetic here. The causes are unchecked. A solute with spin starts from one state in each cell, and no lower one is sought. In test cells of non-magnetic metals, of which only Cu's had a grain boundary, other starts lowered none by more than 0.13 eV, except Co in Au (0.7 eV). At the twist boundaries of Ti and hcp Co, the k-mesh lacks some of the cell's symmetry along its long axis, which the DFT code may warn of. The effect wasn't measured.", "values": [{"property": "volume that one dissolved atom adds", "value": 16.958, "unit": "Å³"}, {"property": "free energy of segregation to the boundaries", "value": -0.936, "unit": "eV"}, {"property": "segregation energy at the deepest site that was calculated", "value": -1.188, "unit": "eV"}], "free_energy_of_segregation_eV_by_kelvin": {"400": -0.998, "500": -0.98, "600": -0.961, "700": -0.943, "800": -0.928, "900": -0.916}, "report": "Au is fcc here, with a = 4.124 Å and a bulk modulus of 153 GPa.\nIn the grain, La (in place of one Au, 12 neighbours at 3.03 Å and the next at 4.09) changes the volume by +16.96 Å³, or +97% of one Au atom's. The learned potential PET-OMat relaxed that cell, and r²SCAN's forces on it were too small to ask for a further step.\nThe energy to move one La from the grain to each site, without vibrations, so that a negative one attracts it. The learned potential PET-OMat picked and first relaxed these sites, and r²SCAN in the DFT code relaxed them further wherever its forces asked for that. A site's number names a place in that clean boundary, and is the same for every solute in this metal. Its count can take in other sites that are nearly alike.\n  Σ9(221) tilt, clean 0.28 J/m² at 0 K:\n    -1.04 eV, counted as 7.8 sites/nm² (in place of one Au, 0.7 Å from site 3, with like sites only 2.92 Å apart, 17 neighbours at 2.93–3.88 Å and the next at 4.49)\n    -0.87 eV, counted as 3.9 sites/nm² (in place of one Au, 0.8 Å from site 10, with like sites only 2.92 Å apart, 16 neighbours at 3.05–3.94 Å and the next at 4.63)\n    -0.63 eV, counted as 3.9 sites/nm² (in place of one Au, 0.5 Å from site 4, with like sites only 2.92 Å apart, 13 neighbours at 2.97–3.52 Å and the next at 4.22)\n  Σ11(113) tilt, clean 0.12 J/m² at 0 K:\n    -0.54 eV, counted as 7.1 sites/nm² (in place of one Au, 0.1 Å from site 3, with like sites only 2.92 Å apart, 12 neighbours at 2.99–3.15 Å and the next at 3.96)\n    -0.39 eV, counted as 14.2 sites/nm² (in place of one Au, 0.4 Å from site 1, with like sites only 2.75 Å apart, 11 neighbours at 2.87–3.18 Å and the next at 3.73)\n    -0.19 eV, counted as 14.2 sites/nm² (in place of one Au, 0.1 Å from site 2, with like sites only 2.92 Å apart, 12 neighbours at 2.97–3.08 Å and the next at 3.93)\n    Sites set aside, since the metal stayed rebuilt in the potential once the solute was gone: 2.\n  Σ5(100) twist, clean 0.32 J/m² at 0 K:\n    -1.19 eV, counted as 4.7 sites/nm² (in place of one Au, with the grains slid, 12 neighbours at 3.09–3.16 Å and the next at 3.96)\n    -0.75 eV, counted as 14.1 sites/nm² (in place of one Au, 0.5 Å from site 3, 12 neighbours at 2.99–3.32 Å and the next at 3.69)\n    -0.72 eV, counted as 4.7 sites/nm² (in place of one Au, 0.5 Å from site 4, with like sites only 2.85 Å apart, 12 neighbours at 3.00–3.34 Å and the next at 3.73)\n    Sites set aside, since the metal stayed rebuilt in the potential once the solute was gone: 4.\nTo the three boundaries together, at 750 K and a quarter of a monolayer, the free energy of segregation is -0.94 eV. It would be -0.94 without the vibrations and thermal expansion, which are the learned potential's, on the structures that it relaxed.\nThe isotherm gives every solute a lone atom's energy, even on neighbouring sites. If only every second one could fill where like sites are marked as close, and no site but those listed, the free energy would be -0.83 eV.", "cells": [{"cell": "clean grain", "dft_version": "0.2.0", "k_mesh": [6, 6, 6], "energy_eV": -1421658.4147126144, "stress_GPa": [[-0.0061, 0.0, 0.0], [0.0, -0.0061, 0.0], [0.0, 0.0, -0.0061]], "total_site_moment_bohr_magnetons": 0.0, "start_made_by": "the ideal lattice", "start_angstrom": {"symbols": ["Au", "Au", "Au", "Au", "Au", "Au", "Au", "Au", "Au", "Au", "Au", "Au", "Au", "Au", "Au", "Au", "Au", "Au", "Au", "Au", "Au", "Au", "Au", "Au", "Au", "Au", "Au", "Au", "Au", "Au", "Au", "Au", "Au", "Au", "Au", "Au", "Au", "Au", "Au", "Au", "Au", "Au", "Au", "Au", "Au", "Au", "Au", "Au", "Au", "Au", "Au", "Au", "Au", "Au", "Au", "Au", "Au", "Au", "Au", "Au", "Au", "Au", "Au", "Au", "Au", "Au", "Au", "Au", "Au", "Au", "Au", "Au", "Au", "Au", "Au", "Au", "Au", "Au", "Au", "Au", "Au", "Au", "Au", "Au", "Au", "Au", "Au", "Au", "Au", "Au", "Au", "Au", "Au", "Au", "Au", "Au", "Au", "Au", "Au", "Au", "Au", "Au", "Au", "Au", "Au", "Au", "Au", "Au"], "cell": [[12.3729, 0.0, 0.0], [0.0, 12.3729, 0.0], [0.0, 0.0, 12.3729]], "positions": [[0.0, 0.0, 0.0], [0.0, 2.06215, 2.06215], [2.06215, 0.0, 2.06215], [2.06215, 2.06215, 0.0], [0.0, 0.0, 4.1243], [0.0, 2.06215, 6.18645], [2.06215, 0.0, 6.18645], [2.06215, 2.06215, 4.1243], [0.0, 0.0, 8.2486], [0.0, 2.06215, 10.31075], [2.06215, 0.0, 10.31075], [2.06215, 2.06215, 8.2486], [0.0, 4.1243, 0.0], [0.0, 6.18645, 2.06215], [2.06215, 4.1243, 2.06215], [2.06215, 6.18645, 0.0], [0.0, 4.1243, 4.1243], [0.0, 6.18645, 6.18645], [2.06215, 4.1243, 6.18645], [2.06215, 6.18645, 4.1243], [0.0, 4.1243, 8.2486], [0.0, 6.18645, 10.31075], [2.06215, 4.1243, 10.31075], [2.06215, 6.18645, 8.2486], [0.0, 8.2486, 0.0], [0.0, 10.31075, 2.06215], [2.06215, 8.2486, 2.06215], [2.06215, 10.31075, 0.0], [0.0, 8.2486, 4.1243], [0.0, 10.31075, 6.18645], [2.06215, 8.2486, 6.18645], [2.06215, 10.31075, 4.1243], [0.0, 8.2486, 8.2486], [0.0, 10.31075, 10.31075], [2.06215, 8.2486, 10.31075], [2.06215, 10.31075, 8.2486], [4.1243, 0.0, 0.0], [4.1243, 2.06215, 2.06215], [6.18645, 0.0, 2.06215], [6.18645, 2.06215, 0.0], [4.1243, 0.0, 4.1243], [4.1243, 2.06215, 6.18645], [6.18645, 0.0, 6.18645], [6.18645, 2.06215, 4.1243], [4.1243, 0.0, 8.2486], [4.1243, 2.06215, 10.31075], [6.18645, 0.0, 10.31075], [6.18645, 2.06215, 8.2486], [4.1243, 4.1243, 0.0], [4.1243, 6.18645, 2.06215], [6.18645, 4.1243, 2.06215], [6.18645, 6.18645, 0.0], [4.1243, 4.1243, 4.1243], [4.1243, 6.18645, 6.18645], [6.18645, 4.1243, 6.18645], [6.18645, 6.18645, 4.1243], [4.1243, 4.1243, 8.2486], [4.1243, 6.18645, 10.31075], [6.18645, 4.1243, 10.31075], [6.18645, 6.18645, 8.2486], [4.1243, 8.2486, 0.0], [4.1243, 10.31075, 2.06215], [6.18645, 8.2486, 2.06215], [6.18645, 10.31075, 0.0], [4.1243, 8.2486, 4.1243], [4.1243, 10.31075, 6.18645], [6.18645, 8.2486, 6.18645], [6.18645, 10.31075, 4.1243], [4.1243, 8.2486, 8.2486], [4.1243, 10.31075, 10.31075], [6.18645, 8.2486, 10.31075], [6.18645, 10.31075, 8.2486], [8.2486, 0.0, 0.0], [8.2486, 2.06215, 2.06215], [10.31075, 0.0, 2.06215], [10.31075, 2.06215, 0.0], [8.2486, 0.0, 4.1243], [8.2486, 2.06215, 6.18645], [10.31075, 0.0, 6.18645], [10.31075, 2.06215, 4.1243], [8.2486, 0.0, 8.2486], [8.2486, 2.06215, 10.31075], [10.31075, 0.0, 10.31075], [10.31075, 2.06215, 8.2486], [8.2486, 4.1243, 0.0], [8.2486, 6.18645, 2.06215], [10.31075, 4.1243, 2.06215], [10.31075, 6.18645, 0.0], [8.2486, 4.1243, 4.1243], [8.2486, 6.18645, 6.18645], [10.31075, 4.1243, 6.18645], [10.31075, 6.18645, 4.1243], [8.2486, 4.1243, 8.2486], [8.2486, 6.18645, 10.31075], [10.31075, 4.1243, 10.31075], [10.31075, 6.18645, 8.2486], [8.2486, 8.2486, 0.0], [8.2486, 10.31075, 2.06215], [10.31075, 8.2486, 2.06215], [10.31075, 10.31075, 0.0], [8.2486, 8.2486, 4.1243], [8.2486, 10.31075, 6.18645], [10.31075, 8.2486, 6.18645], [10.31075, 10.31075, 4.1243], [8.2486, 8.2486, 8.2486], [8.2486, 10.31075, 10.31075], [10.31075, 8.2486, 10.31075], [10.31075, 10.31075, 8.2486]]}, "relaxed_by_dft_angstrom": {"symbols": ["Au", "Au", "Au", "Au", "Au", "Au", "Au", "Au", "Au", "Au", "Au", "Au", "Au", "Au", "Au", "Au", "Au", "Au", "Au", "Au", "Au", "Au", "Au", "Au", "Au", "Au", "Au", "Au", "Au", "Au", "Au", "Au", "Au", "Au", "Au", "Au", "Au", "Au", "Au", "Au", "Au", "Au", "Au", "Au", "Au", "Au", "Au", "Au", "Au", "Au", "Au", "Au", "Au", "Au", "Au", "Au", "Au", "Au", "Au", "Au", "Au", "Au", "Au", "Au", "Au", "Au", "Au", "Au", "Au", "Au", "Au", "Au", "Au", "Au", "Au", "Au", "Au", "Au", "Au", "Au", "Au", "Au", "Au", "Au", "Au", "Au", "Au", "Au", "Au", "Au", "Au", "Au", "Au", "Au", "Au", "Au", "Au", "Au", "Au", "Au", "Au", "Au", "Au", "Au", "Au", "Au", "Au", "Au"], "cell": [[12.3729, 0.0, 0.0], [0.0, 12.3729, 0.0], [0.0, 0.0, 12.3729]], "positions": [[0.0, 0.0, 0.0], [0.0, 2.06215, 2.06215], [2.06215, 0.0, 2.06215], [2.06215, 2.06215, 0.0], [0.0, 0.0, 4.1243], [0.0, 2.06215, 6.18645], [2.06215, 0.0, 6.18645], [2.06215, 2.06215, 4.1243], [0.0, 0.0, 8.2486], [0.0, 2.06215, 10.31075], [2.06215, 0.0, 10.31075], [2.06215, 2.06215, 8.2486], [0.0, 4.1243, 0.0], [0.0, 6.18645, 2.06215], [2.06215, 4.1243, 2.06215], [2.06215, 6.18645, 0.0], [0.0, 4.1243, 4.1243], [0.0, 6.18645, 6.18645], [2.06215, 4.1243, 6.18645], [2.06215, 6.18645, 4.1243], [0.0, 4.1243, 8.2486], [0.0, 6.18645, 10.31075], [2.06215, 4.1243, 10.31075], [2.06215, 6.18645, 8.2486], [0.0, 8.2486, 0.0], [0.0, 10.31075, 2.06215], [2.06215, 8.2486, 2.06215], [2.06215, 10.31075, 0.0], [0.0, 8.2486, 4.1243], [0.0, 10.31075, 6.18645], [2.06215, 8.2486, 6.18645], [2.06215, 10.31075, 4.1243], [0.0, 8.2486, 8.2486], [0.0, 10.31075, 10.31075], [2.06215, 8.2486, 10.31075], [2.06215, 10.31075, 8.2486], [4.1243, 0.0, 0.0], [4.1243, 2.06215, 2.06215], [6.18645, 0.0, 2.06215], [6.18645, 2.06215, 0.0], [4.1243, 0.0, 4.1243], [4.1243, 2.06215, 6.18645], [6.18645, 0.0, 6.18645], [6.18645, 2.06215, 4.1243], [4.1243, 0.0, 8.2486], [4.1243, 2.06215, 10.31075], [6.18645, 0.0, 10.31075], [6.18645, 2.06215, 8.2486], [4.1243, 4.1243, 0.0], [4.1243, 6.18645, 2.06215], [6.18645, 4.1243, 2.06215], [6.18645, 6.18645, 0.0], [4.1243, 4.1243, 4.1243], [4.1243, 6.18645, 6.18645], [6.18645, 4.1243, 6.18645], [6.18645, 6.18645, 4.1243], [4.1243, 4.1243, 8.2486], [4.1243, 6.18645, 10.31075], [6.18645, 4.1243, 10.31075], [6.18645, 6.18645, 8.2486], [4.1243, 8.2486, 0.0], [4.1243, 10.31075, 2.06215], [6.18645, 8.2486, 2.06215], [6.18645, 10.31075, 0.0], [4.1243, 8.2486, 4.1243], [4.1243, 10.31075, 6.18645], [6.18645, 8.2486, 6.18645], [6.18645, 10.31075, 4.1243], [4.1243, 8.2486, 8.2486], [4.1243, 10.31075, 10.31075], [6.18645, 8.2486, 10.31075], [6.18645, 10.31075, 8.2486], [8.2486, 0.0, 0.0], [8.2486, 2.06215, 2.06215], [10.31075, 0.0, 2.06215], [10.31075, 2.06215, 0.0], [8.2486, 0.0, 4.1243], [8.2486, 2.06215, 6.18645], [10.31075, 0.0, 6.18645], [10.31075, 2.06215, 4.1243], [8.2486, 0.0, 8.2486], [8.2486, 2.06215, 10.31075], [10.31075, 0.0, 10.31075], [10.31075, 2.06215, 8.2486], [8.2486, 4.1243, 0.0], [8.2486, 6.18645, 2.06215], [10.31075, 4.1243, 2.06215], [10.31075, 6.18645, 0.0], [8.2486, 4.1243, 4.1243], [8.2486, 6.18645, 6.18645], [10.31075, 4.1243, 6.18645], [10.31075, 6.18645, 4.1243], [8.2486, 4.1243, 8.2486], [8.2486, 6.18645, 10.31075], [10.31075, 4.1243, 10.31075], [10.31075, 6.18645, 8.2486], [8.2486, 8.2486, 0.0], [8.2486, 10.31075, 2.06215], [10.31075, 8.2486, 2.06215], [10.31075, 10.31075, 0.0], [8.2486, 8.2486, 4.1243], [8.2486, 10.31075, 6.18645], [10.31075, 8.2486, 6.18645], [10.31075, 10.31075, 4.1243], [8.2486, 8.2486, 8.2486], [8.2486, 10.31075, 10.31075], [10.31075, 8.2486, 10.31075], [10.31075, 10.31075, 8.2486]]}}, {"cell": "grain with one La", "site": "in place of one Au, 12 neighbours at 3.03 Å and the next at 4.09", "energy_from_the_grain_eV": 0.0, "k_mesh": [6, 6, 6], "energy_eV": -1414761.398997666, "stress_GPa": [[-1.3741, -0.0, -0.0], [-0.0, -1.3741, -0.0], [-0.0, -0.0, -1.3741]], "total_site_moment_bohr_magnetons": 0.0, "start_made_by": "relaxation in the learned potential PET-OMat", "start_angstrom": {"symbols": ["La", "Au", "Au", "Au", "Au", "Au", "Au", "Au", "Au", "Au", "Au", "Au", "Au", "Au", "Au", "Au", "Au", "Au", "Au", "Au", "Au", "Au", "Au", "Au", "Au", "Au", "Au", "Au", "Au", "Au", "Au", "Au", "Au", "Au", "Au", "Au", "Au", "Au", "Au", "Au", "Au", "Au", "Au", "Au", "Au", "Au", "Au", "Au", "Au", "Au", "Au", "Au", "Au", "Au", "Au", "Au", "Au", "Au", "Au", "Au", "Au", "Au", "Au", "Au", "Au", "Au", "Au", "Au", "Au", "Au", "Au", "Au", "Au", "Au", "Au", "Au", "Au", "Au", "Au", "Au", "Au", "Au", "Au", "Au", "Au", "Au", "Au", "Au", "Au", "Au", "Au", "Au", "Au", "Au", "Au", "Au", "Au", "Au", "Au", "Au", "Au", "Au", "Au", "Au", "Au", "Au", "Au", "Au"], "cell": [[12.3729, 0.0, 0.0], [0.0, 12.3729, 0.0], [0.0, 0.0, 12.3729]], "positions": [[0.001141, 0.002503, 0.005775], [0.001141, 2.142272, 2.145544], [2.14091, 0.002503, 2.145544], [2.14091, 2.142272, 0.005775], [0.001141, 0.002503, 4.094872], [0.001141, 2.05168, 6.192225], [2.050318, 0.002503, 6.192225], [2.076688, 2.07805, 4.153041], [0.001141, 0.002503, 8.289579], [0.001141, 2.142272, 10.238906], [2.14091, 0.002503, 10.238906], [2.076688, 2.07805, 8.231409], [0.001141, 4.0916, 0.005775], [0.001141, 6.188953, 2.054952], [2.076688, 4.149769, 2.081322], [2.050318, 6.188953, 0.005775], [0.001141, 4.172477, 4.175749], [0.001141, 6.188953, 6.192225], [2.073033, 4.130377, 6.192225], [2.073033, 6.188953, 4.133649], [0.001141, 4.172477, 8.208701], [0.001141, 6.188953, 10.329499], [2.076688, 4.149769, 10.303128], [2.073033, 6.188953, 8.250801], [0.001141, 8.286307, 0.005775], [0.001141, 10.235634, 2.145544], [2.076688, 8.228137, 2.081322], [2.14091, 10.235634, 0.005775], [0.001141, 8.205429, 4.175749], [0.001141, 10.326227, 6.192225], [2.073033, 8.247529, 6.192225], [2.076688, 10.299856, 4.153041], [0.001141, 8.205429, 8.208701], [0.001141, 10.235634, 10.238906], [2.076688, 8.228137, 10.303128], [2.076688, 10.299856, 8.231409], [4.090238, 0.002503, 0.005775], [4.148408, 2.07805, 2.081322], [6.187591, 0.002503, 2.054952], [6.187591, 2.05168, 0.005775], [4.171115, 0.002503, 4.175749], [4.129016, 2.074395, 6.192225], [6.187591, 0.002503, 6.192225], [6.187591, 2.074395, 4.133649], [4.171115, 0.002503, 8.208701], [4.148408, 2.07805, 10.303128], [6.187591, 0.002503, 10.329499], [6.187591, 2.074395, 8.250801], [4.171115, 4.172477, 0.005775], [4.129016, 6.188953, 2.077667], [6.187591, 4.130377, 2.077667], [6.187591, 6.188953, 0.005775], [4.130497, 4.131858, 4.13513], [4.129953, 6.188953, 6.192225], [6.187591, 4.131315, 6.192225], [6.187591, 6.188953, 4.134587], [4.130497, 4.131858, 8.24932], [4.129016, 6.188953, 10.306783], [6.187591, 4.130377, 10.306783], [6.187591, 6.188953, 8.249864], [4.171115, 8.205429, 0.005775], [4.148408, 10.299856, 2.081322], [6.187591, 8.247529, 2.077667], [6.187591, 10.326227, 0.005775], [4.130497, 8.246048, 4.13513], [4.129016, 10.303511, 6.192225], [6.187591, 8.246592, 6.192225], [6.187591, 10.303511, 4.133649], [4.130497, 8.246048, 8.24932], [4.148408, 10.299856, 10.303128], [6.187591, 8.247529, 10.306783], [6.187591, 10.303511, 8.250801], [8.284945, 0.002503, 0.005775], [8.226775, 2.07805, 2.081322], [10.234272, 0.002503, 2.145544], [10.234272, 2.142272, 0.005775], [8.204067, 0.002503, 4.175749], [8.246167, 2.074395, 6.192225], [10.324865, 0.002503, 6.192225], [10.298495, 2.07805, 4.153041], [8.204067, 0.002503, 8.208701], [8.226775, 2.07805, 10.303128], [10.234272, 0.002503, 10.238906], [10.298495, 2.07805, 8.231409], [8.204067, 4.172477, 0.005775], [8.246167, 6.188953, 2.077667], [10.298495, 4.149769, 2.081322], [10.324865, 6.188953, 0.005775], [8.244686, 4.131858, 4.13513], [8.24523, 6.188953, 6.192225], [10.30215, 4.130377, 6.192225], [10.30215, 6.188953, 4.133649], [8.244686, 4.131858, 8.24932], [8.246167, 6.188953, 10.306783], [10.298495, 4.149769, 10.303128], [10.30215, 6.188953, 8.250801], [8.204067, 8.205429, 0.005775], [8.226775, 10.299856, 2.081322], [10.298495, 8.228137, 2.081322], [10.234272, 10.235634, 0.005775], [8.244686, 8.246048, 4.13513], [8.246167, 10.303511, 6.192225], [10.30215, 8.247529, 6.192225], [10.298495, 10.299856, 4.153041], [8.244686, 8.246048, 8.24932], [8.226775, 10.299856, 10.303128], [10.298495, 8.228137, 10.303128], [10.298495, 10.299856, 8.231409]]}, "relaxed_by_dft_angstrom": {"symbols": ["La", "Au", "Au", "Au", "Au", "Au", "Au", "Au", "Au", "Au", "Au", "Au", "Au", "Au", "Au", "Au", "Au", "Au", "Au", "Au", "Au", "Au", "Au", "Au", "Au", "Au", "Au", "Au", "Au", "Au", "Au", "Au", "Au", "Au", "Au", "Au", "Au", "Au", "Au", "Au", "Au", "Au", "Au", "Au", "Au", "Au", "Au", "Au", "Au", "Au", "Au", "Au", "Au", "Au", "Au", "Au", "Au", "Au", "Au", "Au", "Au", "Au", "Au", "Au", "Au", "Au", "Au", "Au", "Au", "Au", "Au", "Au", "Au", "Au", "Au", "Au", "Au", "Au", "Au", "Au", "Au", "Au", "Au", "Au", "Au", "Au", "Au", "Au", "Au", "Au", "Au", "Au", "Au", "Au", "Au", "Au", "Au", "Au", "Au", "Au", "Au", "Au", "Au", "Au", "Au", "Au", "Au", "Au"], "cell": [[12.3729, 0.0, 0.0], [0.0, 12.3729, 0.0], [0.0, 0.0, 12.3729]], "positions": [[0.001141, 0.002503, 0.005775], [0.001141, 2.142272, 2.145544], [2.14091, 0.002503, 2.145544], [2.14091, 2.142272, 0.005775], [0.001141, 0.002503, 4.094872], [0.001141, 2.05168, 6.192225], [2.050318, 0.002503, 6.192225], [2.076688, 2.07805, 4.153041], [0.001141, 0.002503, 8.289579], [0.001141, 2.142272, 10.238906], [2.14091, 0.002503, 10.238906], [2.076688, 2.07805, 8.231409], [0.001141, 4.0916, 0.005775], [0.001141, 6.188953, 2.054952], [2.076688, 4.149769, 2.081322], [2.050318, 6.188953, 0.005775], [0.001141, 4.172477, 4.175749], [0.001141, 6.188953, 6.192225], [2.073033, 4.130377, 6.192225], [2.073033, 6.188953, 4.133649], [0.001141, 4.172477, 8.208701], [0.001141, 6.188953, 10.329499], [2.076688, 4.149769, 10.303128], [2.073033, 6.188953, 8.250801], [0.001141, 8.286307, 0.005775], [0.001141, 10.235634, 2.145544], [2.076688, 8.228137, 2.081322], [2.14091, 10.235634, 0.005775], [0.001141, 8.205429, 4.175749], [0.001141, 10.326227, 6.192225], [2.073033, 8.247529, 6.192225], [2.076688, 10.299856, 4.153041], [0.001141, 8.205429, 8.208701], [0.001141, 10.235634, 10.238906], [2.076688, 8.228137, 10.303128], [2.076688, 10.299856, 8.231409], [4.090238, 0.002503, 0.005775], [4.148407, 2.07805, 2.081322], [6.187591, 0.002503, 2.054952], [6.187591, 2.05168, 0.005775], [4.171115, 0.002503, 4.175749], [4.129015, 2.074395, 6.192225], [6.187591, 0.002503, 6.192225], [6.187591, 2.074395, 4.133649], [4.171115, 0.002503, 8.208701], [4.148407, 2.07805, 10.303128], [6.187591, 0.002503, 10.329499], [6.187591, 2.074395, 8.250801], [4.171115, 4.172477, 0.005775], [4.129015, 6.188953, 2.077667], [6.187591, 4.130377, 2.077667], [6.187591, 6.188953, 0.005775], [4.130496, 4.131858, 4.13513], [4.129953, 6.188953, 6.192225], [6.187591, 4.131315, 6.192225], [6.187591, 6.188953, 4.134587], [4.130496, 4.131858, 8.24932], [4.129015, 6.188953, 10.306783], [6.187591, 4.130377, 10.306783], [6.187591, 6.188953, 8.249864], [4.171115, 8.205429, 0.005775], [4.148407, 10.299856, 2.081322], [6.187591, 8.247529, 2.077667], [6.187591, 10.326227, 0.005775], [4.130496, 8.246048, 4.13513], [4.129015, 10.303511, 6.192225], [6.187591, 8.246592, 6.192225], [6.187591, 10.303511, 4.133649], [4.130496, 8.246048, 8.24932], [4.148407, 10.299856, 10.303128], [6.187591, 8.247529, 10.306783], [6.187591, 10.303511, 8.250801], [8.284945, 0.002503, 0.005775], [8.226775, 2.07805, 2.081322], [10.234272, 0.002503, 2.145544], [10.234272, 2.142272, 0.005775], [8.204067, 0.002503, 4.175749], [8.246167, 2.074395, 6.192225], [10.324865, 0.002503, 6.192225], [10.298494, 2.07805, 4.153041], [8.204067, 0.002503, 8.208701], [8.226775, 2.07805, 10.303128], [10.234272, 0.002503, 10.238906], [10.298494, 2.07805, 8.231409], [8.204067, 4.172477, 0.005775], [8.246167, 6.188953, 2.077667], [10.298494, 4.149769, 2.081322], [10.324865, 6.188953, 0.005775], [8.244686, 4.131858, 4.13513], [8.24523, 6.188953, 6.192225], [10.302149, 4.130377, 6.192225], [10.302149, 6.188953, 4.133649], [8.244686, 4.131858, 8.24932], [8.246167, 6.188953, 10.306783], [10.298494, 4.149769, 10.303128], [10.302149, 6.188953, 8.250801], [8.204067, 8.205429, 0.005775], [8.226775, 10.299856, 2.081322], [10.298494, 8.228137, 2.081322], [10.234272, 10.235634, 0.005775], [8.244686, 8.246048, 4.13513], [8.246167, 10.303511, 6.192225], [10.302149, 8.247529, 6.192225], [10.298494, 10.299856, 4.153041], [8.244686, 8.246048, 8.24932], [8.226775, 10.299856, 10.303128], [10.298494, 8.228137, 10.303128], [10.298494, 10.299856, 8.231409]]}}, {"cell": "clean Σ9(221) tilt boundary", "k_mesh": [4, 4, 2], "energy_eV": -1263693.6479817806, "stress_GPa": [[1.8215, -0.0, -0.0], [-0.0, 0.8446, -0.0224], [-0.0, -0.0224, 0.1522]], "total_site_moment_bohr_magnetons": 0.0, "start_made_by": "relaxation in the learned potential PET-OMat", "start_angstrom": {"symbols": ["Au", "Au", "Au", "Au", "Au", "Au", "Au", "Au", "Au", "Au", "Au", "Au", "Au", "Au", "Au", "Au", "Au", "Au", "Au", "Au", "Au", "Au", "Au", "Au", "Au", "Au", "Au", "Au", "Au", "Au", "Au", "Au", "Au", "Au", "Au", "Au", "Au", "Au", "Au", "Au", "Au", "Au", "Au", "Au", "Au", "Au", "Au", "Au", "Au", "Au", "Au", "Au", "Au", "Au", "Au", "Au", "Au", "Au", "Au", "Au", "Au", "Au", "Au", "Au", "Au", "Au", "Au", "Au", "Au", "Au", "Au", "Au", "Au", "Au", "Au", "Au", "Au", "Au", "Au", "Au", "Au", "Au", "Au", "Au", "Au", "Au", "Au", "Au", "Au", "Au", "Au", "Au", "Au", "Au", "Au", "Au"], "cell": [[8.748961, -0.0, -0.0], [-0.0, 8.748961, -0.0], [-0.0, 0.874896, 22.723757]], "positions": [[0.733412, 8.960013, 17.651786], [2.191572, 2.654693, 18.190773], [0.733412, 5.008933, 18.8799], [2.191572, 7.443583, 19.701152], [0.733412, 1.157521, 20.371398], [2.191572, 3.588873, 20.951993], [0.733412, 5.997183, 21.730097], [2.191572, 8.419217, 22.417087], [0.733412, 1.274692, 0.333305], [2.191572, 3.696726, 1.020296], [0.733412, 6.105035, 1.798399], [2.191572, 8.536388, 2.378995], [0.733412, 2.250326, 3.049241], [2.191572, 4.684976, 3.870492], [0.733412, 7.039216, 4.559619], [2.191572, 0.733896, 5.098607], [2.191572, 6.579051, 16.989356], [0.733412, 2.227644, 15.759791], [2.191572, 4.598527, 15.063931], [0.733412, 7.06246, 14.569688], [2.191572, 0.665099, 13.858661], [0.733412, 3.07793, 13.030464], [2.191572, 5.591557, 12.386317], [0.733412, 8.031318, 11.790418], [2.191572, 1.662591, 10.959975], [0.733412, 4.102352, 10.364076], [2.191572, 6.615979, 9.719929], [0.733412, 9.02881, 8.891731], [2.191572, 2.631449, 8.180705], [0.733412, 5.095382, 7.686462], [2.191572, 7.466265, 6.990602], [0.733412, 3.114858, 5.761037], [3.649732, 8.960013, 17.651786], [5.107893, 2.654693, 18.190773], [3.649732, 5.008933, 18.8799], [5.107893, 7.443583, 19.701152], [3.649732, 1.157521, 20.371398], [5.107893, 3.588873, 20.951993], [3.649732, 5.997183, 21.730097], [5.107893, 8.419217, 22.417087], [3.649732, 1.274692, 0.333305], [5.107893, 3.696726, 1.020296], [3.649732, 6.105035, 1.798399], [5.107893, 8.536388, 2.378995], [3.649732, 2.250326, 3.049241], [5.107893, 4.684976, 3.870492], [3.649732, 7.039216, 4.559619], [5.107893, 0.733896, 5.098607], [5.107893, 6.579051, 16.989356], [3.649732, 2.227644, 15.759791], [5.107893, 4.598527, 15.063931], [3.649732, 7.06246, 14.569688], [5.107893, 0.665099, 13.858661], [3.649732, 3.07793, 13.030464], [5.107893, 5.591557, 12.386317], [3.649732, 8.031318, 11.790418], [5.107893, 1.662591, 10.959975], [3.649732, 4.102352, 10.364076], [5.107893, 6.615979, 9.719929], [3.649732, 9.02881, 8.891731], [5.107893, 2.631449, 8.180705], [3.649732, 5.095382, 7.686462], [5.107893, 7.466265, 6.990602], [3.649732, 3.114858, 5.761037], [6.566053, 8.960013, 17.651786], [8.024213, 2.654693, 18.190773], [6.566053, 5.008933, 18.8799], [8.024213, 7.443583, 19.701152], [6.566053, 1.157521, 20.371398], [8.024213, 3.588873, 20.951993], [6.566053, 5.997183, 21.730097], [8.024213, 8.419217, 22.417087], [6.566053, 1.274692, 0.333305], [8.024213, 3.696726, 1.020296], [6.566053, 6.105035, 1.798399], [8.024213, 8.536388, 2.378995], [6.566053, 2.250326, 3.049241], [8.024213, 4.684976, 3.870492], [6.566053, 7.039216, 4.559619], [8.024213, 0.733896, 5.098607], [8.024213, 6.579051, 16.989356], [6.566053, 2.227644, 15.759791], [8.024213, 4.598527, 15.063931], [6.566053, 7.06246, 14.569688], [8.024213, 0.665099, 13.858661], [6.566053, 3.07793, 13.030464], [8.024213, 5.591557, 12.386317], [6.566053, 8.031318, 11.790418], [8.024213, 1.662591, 10.959975], [6.566053, 4.102352, 10.364076], [8.024213, 6.615979, 9.719929], [6.566053, 9.02881, 8.891731], [8.024213, 2.631449, 8.180705], [6.566053, 5.095382, 7.686462], [8.024213, 7.466265, 6.990602], [6.566053, 3.114858, 5.761037]]}, "relaxed_by_dft_angstrom": {"symbols": ["Au", "Au", "Au", "Au", "Au", "Au", "Au", "Au", "Au", "Au", "Au", "Au", "Au", "Au", "Au", "Au", "Au", "Au", "Au", "Au", "Au", "Au", "Au", "Au", "Au", "Au", "Au", "Au", "Au", "Au", "Au", "Au", "Au", "Au", "Au", "Au", "Au", "Au", "Au", "Au", "Au", "Au", "Au", "Au", "Au", "Au", "Au", "Au", "Au", "Au", "Au", "Au", "Au", "Au", "Au", "Au", "Au", "Au", "Au", "Au", "Au", "Au", "Au", "Au", "Au", "Au", "Au", "Au", "Au", "Au", "Au", "Au", "Au", "Au", "Au", "Au", "Au", "Au", "Au", "Au", "Au", "Au", "Au", "Au", "Au", "Au", "Au", "Au", "Au", "Au", "Au", "Au", "Au", "Au", "Au", "Au"], "cell": [[8.748961, 0.0, 0.0], [0.0, 8.748961, 0.0], [0.0, 0.874896, 22.723757]], "positions": [[0.733412, 8.955521, 17.629233], [2.191572, 2.656861, 18.177018], [0.733412, 5.007063, 18.882518], [2.191572, 7.455437, 19.694462], [0.733412, 1.166417, 20.348328], [2.191572, 3.591299, 20.96301], [0.733412, 6.002419, 21.722182], [2.191572, 8.431066, 22.413244], [0.733412, 1.262843, 0.337149], [2.191572, 3.69149, 1.02821], [0.733412, 6.10261, 1.787383], [2.191572, 8.527492, 2.402065], [0.733412, 2.238472, 3.055931], [2.191572, 4.686846, 3.867875], [0.733412, 7.037048, 4.573375], [2.191572, 0.738388, 5.12116], [2.191572, 6.568374, 16.993431], [0.733412, 2.22723, 15.748321], [2.191572, 4.59751, 15.075037], [0.733412, 7.068918, 14.577137], [2.191572, 0.666951, 13.856788], [0.733412, 3.088457, 13.025806], [2.191572, 5.590352, 12.39871], [0.733412, 8.030089, 11.785881], [2.191572, 1.66382, 10.964511], [0.733412, 4.103557, 10.351683], [2.191572, 6.605452, 9.724587], [0.733412, 9.026958, 8.893605], [2.191572, 2.624991, 8.173255], [0.733412, 5.096399, 7.675355], [2.191572, 7.466679, 7.002071], [0.733412, 3.125535, 5.756962], [3.649732, 8.955521, 17.629233], [5.107893, 2.656861, 18.177018], [3.649732, 5.007063, 18.882518], [5.107893, 7.455437, 19.694462], [3.649732, 1.166417, 20.348328], [5.107893, 3.591299, 20.96301], [3.649732, 6.002419, 21.722182], [5.107893, 8.431066, 22.413244], [3.649732, 1.262843, 0.337149], [5.107893, 3.69149, 1.02821], [3.649732, 6.10261, 1.787383], [5.107893, 8.527492, 2.402065], [3.649732, 2.238472, 3.055931], [5.107893, 4.686846, 3.867875], [3.649732, 7.037048, 4.573375], [5.107893, 0.738388, 5.12116], [5.107893, 6.568374, 16.993431], [3.649732, 2.22723, 15.748321], [5.107893, 4.59751, 15.075037], [3.649732, 7.068918, 14.577137], [5.107893, 0.666951, 13.856788], [3.649732, 3.088457, 13.025806], [5.107893, 5.590352, 12.39871], [3.649732, 8.030089, 11.785881], [5.107893, 1.66382, 10.964511], [3.649732, 4.103557, 10.351683], [5.107893, 6.605452, 9.724587], [3.649732, 9.026958, 8.893605], [5.107893, 2.624991, 8.173255], [3.649732, 5.096399, 7.675355], [5.107893, 7.466679, 7.002071], [3.649732, 3.125535, 5.756962], [6.566053, 8.955521, 17.629233], [8.024213, 2.656861, 18.177018], [6.566053, 5.007063, 18.882518], [8.024213, 7.455437, 19.694462], [6.566053, 1.166417, 20.348328], [8.024213, 3.591299, 20.96301], [6.566053, 6.002419, 21.722182], [8.024213, 8.431066, 22.413244], [6.566053, 1.262843, 0.337149], [8.024213, 3.69149, 1.02821], [6.566053, 6.10261, 1.787383], [8.024213, 8.527492, 2.402065], [6.566053, 2.238472, 3.055931], [8.024213, 4.686846, 3.867875], [6.566053, 7.037048, 4.573375], [8.024213, 0.738388, 5.12116], [8.024213, 6.568374, 16.993431], [6.566053, 2.22723, 15.748321], [8.024213, 4.59751, 15.075037], [6.566053, 7.068918, 14.577137], [8.024213, 0.666951, 13.856788], [6.566053, 3.088457, 13.025806], [8.024213, 5.590352, 12.39871], [6.566053, 8.030089, 11.785881], [8.024213, 1.66382, 10.964511], [6.566053, 4.103557, 10.351683], [8.024213, 6.605452, 9.724587], [6.566053, 9.026958, 8.893605], [8.024213, 2.624991, 8.173255], [6.566053, 5.096399, 7.675355], [8.024213, 7.466679, 7.002071], [6.566053, 3.125535, 5.756962]]}}, {"cell": "Σ9(221) tilt boundary with one La", "site": "in place of one Au, 0.7 Å from site 3, with like sites only 2.92 Å apart, 17 neighbours at 2.93–3.88 Å and the next at 4.49", "energy_from_the_grain_eV": -1.045, "k_mesh": [4, 4, 2], "energy_eV": -1256797.690335432, "stress_GPa": [[0.7162, -0.0, -0.0], [-0.0, -0.3578, 0.1645], [-0.0, 0.1645, -1.0866]], "total_site_moment_bohr_magnetons": 0.0, "start_made_by": "relaxation in the learned potential PET-OMat", "start_angstrom": {"symbols": ["Au", "Au", "Au", "Au", "Au", "Au", "Au", "Au", "Au", "Au", "Au", "Au", "Au", "Au", "Au", "Au", "Au", "Au", "Au", "Au", "Au", "Au", "Au", "Au", "Au", "Au", "Au", "Au", "Au", "Au", "Au", "Au", "Au", "Au", "Au", "Au", "Au", "Au", "Au", "Au", "Au", "Au", "Au", "Au", "Au", "Au", "Au", "Au", "Au", "Au", "Au", "Au", "Au", "Au", "Au", "Au", "Au", "Au", "Au", "Au", "Au", "Au", "Au", "Au", "Au", "Au", "Au", "Au", "Au", "Au", "Au", "Au", "Au", "Au", "Au", "Au", "Au", "Au", "Au", "La", "Au", "Au", "Au", "Au", "Au", "Au", "Au", "Au", "Au", "Au", "Au", "Au", "Au", "Au", "Au", "Au"], "cell": [[8.748961, 0.0, 0.0], [0.0, 8.748961, 0.0], [0.0, 0.874896, 22.723757]], "positions": [[0.734127, 8.930371, 17.636563], [2.195041, 2.644789, 18.183225], [0.732975, 4.992392, 18.890432], [2.190436, 7.465761, 19.681483], [0.733786, 1.189276, 20.343708], [2.190594, 3.598941, 20.965825], [0.728297, 6.030485, 21.695324], [2.186515, 8.488816, 22.385348], [0.72555, 1.28376, 0.372224], [2.189307, 3.714839, 0.963867], [0.723822, 6.189348, 1.693049], [2.186204, 8.584215, 2.438844], [0.721047, 2.264648, 3.130442], [2.221428, 4.747226, 3.659366], [0.765428, 7.111269, 4.499361], [2.22901, 0.837748, 5.180443], [2.194357, 6.540781, 17.003797], [0.734774, 2.200105, 15.77971], [2.191534, 4.569949, 15.093159], [0.740724, 7.05327, 14.607825], [2.198896, 0.647315, 13.881506], [0.742918, 3.025833, 13.085225], [2.211635, 5.605848, 12.452057], [0.746562, 8.048711, 11.797589], [2.199043, 1.671702, 10.876717], [0.733847, 4.088312, 10.535152], [2.209608, 6.613703, 9.782029], [0.679956, 8.950417, 8.855861], [2.193996, 2.371449, 7.890951], [0.89821, 4.948803, 7.940362], [2.137128, 7.432315, 6.966252], [0.756018, 3.490635, 5.682729], [3.650677, 8.938058, 17.615211], [5.106312, 2.644789, 18.183225], [3.650677, 4.996, 18.885972], [5.110917, 7.465761, 19.681483], [3.650677, 1.183126, 20.327086], [5.110759, 3.598941, 20.965825], [3.650677, 6.036344, 21.677463], [5.114838, 8.488816, 22.385348], [3.650677, 1.271577, 0.330425], [5.112046, 3.714839, 0.963867], [3.650677, 6.205028, 1.686029], [5.115149, 8.584215, 2.438844], [3.650677, 2.255704, 3.003012], [5.079926, 4.747226, 3.659366], [3.650677, 7.064218, 4.579792], [5.072343, 0.837748, 5.180443], [5.106996, 6.540781, 17.003797], [3.650677, 2.216922, 15.752132], [5.109819, 4.569949, 15.093159], [3.650677, 7.054467, 14.596511], [5.102457, 0.647315, 13.881506], [3.650677, 3.063873, 13.011517], [5.089718, 5.605848, 12.452057], [3.650677, 8.075959, 11.794602], [5.10231, 1.671702, 10.876717], [3.650677, 4.073517, 10.340314], [5.091745, 6.613703, 9.782029], [3.650677, 8.936956, 8.867317], [5.107357, 2.371449, 7.890951], [3.650677, 5.077394, 7.713009], [5.164225, 7.432315, 6.966252], [3.650677, 3.316985, 5.630744], [6.567226, 8.930371, 17.636563], [8.025157, 2.637391, 18.201196], [6.568379, 4.992392, 18.890432], [8.025157, 7.4584, 19.684034], [6.567567, 1.189276, 20.343708], [8.025157, 3.602859, 20.986404], [6.573056, 6.030485, 21.695324], [8.025157, 8.496387, 22.390819], [6.575803, 1.28376, 0.372224], [8.025157, 3.70618, 1.016902], [6.577531, 6.189348, 1.693049], [8.025157, 8.620537, 2.525402], [6.580306, 2.264648, 3.130442], [8.025157, 4.791922, 3.7174], [6.535926, 7.111269, 4.499361], [8.025157, 0.841485, 5.83251], [8.025157, 6.539211, 17.002709], [6.566579, 2.200105, 15.77971], [8.025157, 4.562194, 15.105285], [6.560629, 7.05327, 14.607825], [8.025157, 0.628162, 13.896874], [6.558436, 3.025833, 13.085225], [8.025157, 5.639703, 12.488792], [6.554792, 8.048711, 11.797589], [8.025157, 1.624799, 10.991314], [6.567506, 4.088312, 10.535152], [8.025157, 6.566649, 9.765462], [6.621397, 8.950417, 8.855861], [8.025157, 2.67174, 8.279932], [6.403143, 4.948803, 7.940362], [8.025157, 6.861864, 6.890621], [6.545335, 3.490635, 5.682729]]}, "relaxed_by_dft_angstrom": {"symbols": ["Au", "Au", "Au", "Au", "Au", "Au", "Au", "Au", "Au", "Au", "Au", "Au", "Au", "Au", "Au", "Au", "Au", "Au", "Au", "Au", "Au", "Au", "Au", "Au", "Au", "Au", "Au", "Au", "Au", "Au", "Au", "Au", "Au", "Au", "Au", "Au", "Au", "Au", "Au", "Au", "Au", "Au", "Au", "Au", "Au", "Au", "Au", "Au", "Au", "Au", "Au", "Au", "Au", "Au", "Au", "Au", "Au", "Au", "Au", "Au", "Au", "Au", "Au", "Au", "Au", "Au", "Au", "Au", "Au", "Au", "Au", "Au", "Au", "Au", "Au", "Au", "Au", "Au", "Au", "La", "Au", "Au", "Au", "Au", "Au", "Au", "Au", "Au", "Au", "Au", "Au", "Au", "Au", "Au", "Au", "Au"], "cell": [[8.748961, 0.0, 0.0], [0.0, 8.748961, 0.0], [0.0, 0.874896, 22.723757]], "positions": [[0.733889, 8.932806, 17.633453], [2.194892, 2.645043, 18.182765], [0.733701, 4.992421, 18.885576], [2.188559, 7.467034, 19.680941], [0.734705, 1.186713, 20.341564], [2.190281, 3.598958, 20.956695], [0.727894, 6.027294, 21.694309], [2.186955, 8.48594, 22.378459], [0.725197, 1.295891, 0.362539], [2.188851, 3.724444, 0.960863], [0.721721, 6.186104, 1.692101], [2.187983, 8.582588, 2.406807], [0.717974, 2.2719, 3.129189], [2.221337, 4.740018, 3.670532], [0.766431, 7.109433, 4.482613], [2.23118, 0.810673, 5.128263], [2.195269, 6.546281, 17.006661], [0.73529, 2.204192, 15.781641], [2.191009, 4.573267, 15.09562], [0.740282, 7.053112, 14.611719], [2.196996, 0.649513, 13.885862], [0.746043, 3.029457, 13.090227], [2.213164, 5.60644, 12.454843], [0.744754, 8.040941, 11.810772], [2.201802, 1.674197, 10.887479], [0.737572, 4.096208, 10.543742], [2.208177, 6.621533, 9.781623], [0.674655, 8.955215, 8.887845], [2.193158, 2.364757, 7.901122], [0.912444, 4.945194, 7.94573], [2.122334, 7.454889, 6.965075], [0.760674, 3.482335, 5.691171], [3.650677, 8.941262, 17.613631], [5.106461, 2.645043, 18.182765], [3.650677, 4.995974, 18.884179], [5.112795, 7.467034, 19.680941], [3.650677, 1.180628, 20.326541], [5.111072, 3.598958, 20.956695], [3.650677, 6.034916, 21.674709], [5.114399, 8.48594, 22.378459], [3.650677, 1.288619, 0.318473], [5.112503, 3.724444, 0.960863], [3.650677, 6.200884, 1.689527], [5.113371, 8.582588, 2.406807], [3.650677, 2.262633, 2.993649], [5.080016, 4.740018, 3.670532], [3.650677, 7.02211, 4.593682], [5.070174, 0.810673, 5.128263], [5.106084, 6.546281, 17.006661], [3.650677, 2.221261, 15.753403], [5.110344, 4.573267, 15.09562], [3.650677, 7.057201, 14.602466], [5.104357, 0.649513, 13.885862], [3.650677, 3.062969, 13.012573], [5.088189, 5.60644, 12.454843], [3.650677, 8.072075, 11.807188], [5.099551, 1.674197, 10.887479], [3.650677, 4.083671, 10.338152], [5.093177, 6.621533, 9.781623], [3.650677, 8.93406, 8.882059], [5.108195, 2.364757, 7.901122], [3.650677, 5.093508, 7.702393], [5.179019, 7.454889, 6.965075], [3.650677, 3.290845, 5.643118], [6.567464, 8.932806, 17.633453], [8.025157, 2.638384, 18.198082], [6.567652, 4.992421, 18.885576], [8.025157, 7.456937, 19.682321], [6.566649, 1.186713, 20.341564], [8.025157, 3.602539, 20.974345], [6.573459, 6.027294, 21.694309], [8.025157, 8.494056, 22.379002], [6.576157, 1.295891, 0.362539], [8.025157, 3.707975, 1.015631], [6.579632, 6.186104, 1.692101], [8.025157, 8.624586, 2.491973], [6.58338, 2.2719, 3.129189], [8.025157, 4.793438, 3.728844], [6.534922, 7.109433, 4.482613], [8.025157, 0.830807, 5.846718], [8.025157, 6.544194, 17.005805], [6.566063, 2.204192, 15.781641], [8.025157, 4.564388, 15.110833], [6.561072, 7.053112, 14.611719], [8.025157, 0.631076, 13.900812], [6.55531, 3.029457, 13.090227], [8.025157, 5.631952, 12.49744], [6.556599, 8.040941, 11.810772], [8.025157, 1.63183, 11.016168], [6.563781, 4.096208, 10.543742], [8.025157, 6.562288, 9.765468], [6.626698, 8.955215, 8.887845], [8.025157, 2.684422, 8.309275], [6.388909, 4.945194, 7.94573], [8.025157, 6.830607, 6.873578], [6.540679, 3.482335, 5.691171]]}}, {"cell": "Σ9(221) tilt boundary with one La", "site": "in place of one Au, 0.8 Å from site 10, with like sites only 2.92 Å apart, 16 neighbours at 3.05–3.94 Å and the next at 4.63", "energy_from_the_grain_eV": -0.869, "k_mesh": [4, 4, 2], "energy_eV": -1256797.4838380893, "stress_GPa": [[0.3821, -0.0, -0.0], [-0.0, -0.5852, 0.3196], [-0.0, 0.3196, -1.3761]], "total_site_moment_bohr_magnetons": 0.0, "start_made_by": "relaxation in the learned potential PET-OMat", "start_angstrom": {"symbols": ["Au", "Au", "Au", "Au", "Au", "Au", "Au", "Au", "Au", "Au", "Au", "Au", "Au", "Au", "Au", "Au", "Au", "Au", "Au", "Au", "Au", "Au", "Au", "Au", "Au", "Au", "Au", "Au", "Au", "Au", "Au", "Au", "Au", "Au", "Au", "Au", "Au", "Au", "Au", "Au", "Au", "Au", "Au", "Au", "Au", "Au", "Au", "Au", "Au", "Au", "Au", "Au", "Au", "Au", "Au", "Au", "Au", "Au", "Au", "Au", "Au", "Au", "Au", "Au", "Au", "Au", "Au", "Au", "Au", "Au", "Au", "Au", "Au", "Au", "Au", "Au", "Au", "Au", "Au", "Au", "Au", "Au", "Au", "Au", "Au", "Au", "La", "Au", "Au", "Au", "Au", "Au", "Au", "Au", "Au", "Au"], "cell": [[8.748961, 0.0, 0.0], [0.0, 8.748961, 0.0], [0.0, 0.874896, 22.723757]], "positions": [[0.74528, 8.824948, 17.726377], [2.195842, 2.53823, 18.158628], [0.727698, 4.866247, 18.938866], [2.207324, 7.370571, 19.729949], [0.729657, 1.09864, 20.359885], [2.18918, 3.486315, 20.996105], [0.736864, 5.928403, 21.738914], [2.194443, 8.385595, 22.414464], [0.732062, 1.217861, 0.351453], [2.19316, 3.656382, 1.037068], [0.736444, 6.088947, 1.768568], [2.193248, 8.520806, 2.399564], [0.734605, 2.245685, 3.057038], [2.191334, 4.714793, 3.847211], [0.734214, 7.074264, 4.534547], [2.190081, 0.781021, 5.110129], [2.247694, 6.352753, 17.107942], [0.841414, 1.925371, 15.700654], [2.00172, 4.652276, 14.987536], [0.856318, 7.607279, 15.104429], [2.277111, 0.709026, 13.649059], [0.723594, 3.076648, 13.039088], [2.224342, 5.761351, 12.389563], [0.769035, 8.160532, 11.606314], [2.21407, 1.837238, 10.859082], [0.702625, 4.273096, 10.459461], [2.183801, 6.659681, 9.64695], [0.728361, 9.1078, 8.791807], [2.190807, 2.686556, 8.120894], [0.726832, 5.127492, 7.679966], [2.181981, 7.486744, 6.950012], [0.727345, 3.183283, 5.735549], [3.650676, 8.867922, 17.53396], [5.105511, 2.53823, 18.158628], [3.650676, 4.8484, 18.981435], [5.094028, 7.370571, 19.729949], [3.650676, 1.075002, 20.315402], [5.112173, 3.486315, 20.996105], [3.650676, 5.932694, 21.743133], [5.10691, 8.385595, 22.414464], [3.650676, 1.207698, 0.337844], [5.108193, 3.656382, 1.037068], [3.650676, 6.087757, 1.770342], [5.108104, 8.520806, 2.399564], [3.650676, 2.239835, 3.04472], [5.110018, 4.714793, 3.847211], [3.650676, 7.07112, 4.540383], [5.111271, 0.781021, 5.110129], [5.053658, 6.352753, 17.107942], [3.650676, 2.294021, 15.70263], [5.299632, 4.652276, 14.987536], [3.650676, 7.010494, 14.621875], [5.024242, 0.709026, 13.649059], [3.650676, 3.247023, 13.013916], [5.077011, 5.761351, 12.389563], [3.650676, 8.146909, 11.589068], [5.087282, 1.837238, 10.859082], [3.650676, 4.231993, 10.301529], [5.117551, 6.659681, 9.64695], [3.650676, 9.094587, 8.782906], [5.110545, 2.686556, 8.120894], [3.650676, 5.138443, 7.615652], [5.119372, 7.486744, 6.950012], [3.650676, 3.167613, 5.715452], [6.556072, 8.824948, 17.726377], [8.025157, 2.539722, 18.108694], [6.573654, 4.866247, 18.938866], [8.025157, 7.358631, 19.755379], [6.571695, 1.09864, 20.359885], [8.025157, 3.500578, 20.987738], [6.564488, 5.928403, 21.738914], [8.025157, 8.385283, 22.42886], [6.569291, 1.217861, 0.351453], [8.025157, 3.661034, 1.043335], [6.564908, 6.088947, 1.768568], [8.025157, 8.523671, 2.407517], [6.566748, 2.245685, 3.057038], [8.025157, 4.718211, 3.847026], [6.567139, 7.074264, 4.534547], [8.025157, 0.782513, 5.116725], [8.025157, 6.426556, 17.078091], [6.459938, 1.925371, 15.700654], [8.025157, 4.188608, 15.620312], [6.445035, 7.607279, 15.104429], [8.025157, 0.636913, 13.670429], [6.577759, 3.076648, 13.039088], [8.025157, 5.851876, 13.074912], [6.532318, 8.160532, 11.606314], [8.025157, 1.791084, 10.892422], [6.598728, 4.273096, 10.459461], [8.025157, 6.658718, 9.728334], [6.572992, 9.1078, 8.791807], [8.025157, 2.706622, 8.168194], [6.57452, 5.127492, 7.679966], [8.025157, 7.478497, 6.955291], [6.574008, 3.183283, 5.735549]]}, "relaxed_by_dft_angstrom": {"symbols": ["Au", "Au", "Au", "Au", "Au", "Au", "Au", "Au", "Au", "Au", "Au", "Au", "Au", "Au", "Au", "Au", "Au", "Au", "Au", "Au", "Au", "Au", "Au", "Au", "Au", "Au", "Au", "Au", "Au", "Au", "Au", "Au", "Au", "Au", "Au", "Au", "Au", "Au", "Au", "Au", "Au", "Au", "Au", "Au", "Au", "Au", "Au", "Au", "Au", "Au", "Au", "Au", "Au", "Au", "Au", "Au", "Au", "Au", "Au", "Au", "Au", "Au", "Au", "Au", "Au", "Au", "Au", "Au", "Au", "Au", "Au", "Au", "Au", "Au", "Au", "Au", "Au", "Au", "Au", "Au", "Au", "Au", "Au", "Au", "Au", "Au", "La", "Au", "Au", "Au", "Au", "Au", "Au", "Au", "Au", "Au"], "cell": [[8.748961, 0.0, 0.0], [0.0, 8.748961, 0.0], [0.0, 0.874896, 22.723757]], "positions": [[0.749175, 8.845792, 17.758716], [2.197909, 2.544571, 18.167923], [0.723079, 4.883699, 18.938542], [2.208395, 7.365997, 19.719367], [0.7311, 1.102663, 20.389169], [2.186579, 3.495903, 21.004198], [0.738671, 5.935875, 21.741889], [2.19609, 8.381621, 22.413244], [0.732097, 1.221738, 0.364245], [2.194729, 3.659854, 1.036566], [0.738397, 6.087241, 1.77573], [2.194423, 8.513093, 2.399378], [0.736155, 2.241912, 3.060868], [2.191022, 4.705586, 3.849], [0.732354, 7.0635, 4.537488], [2.187843, 0.770138, 5.109027], [2.252737, 6.334711, 17.085691], [0.846485, 1.931659, 15.704376], [1.980226, 4.646034, 14.952386], [0.899468, 7.661439, 15.131691], [2.280211, 0.726756, 13.630017], [0.713299, 3.073529, 13.023834], [2.223495, 5.746172, 12.354109], [0.77349, 8.149876, 11.608395], [2.213011, 1.8336, 10.837626], [0.697641, 4.271663, 10.46098], [2.184894, 6.660483, 9.636869], [0.723282, 9.113509, 8.78066], [2.194786, 2.68619, 8.107765], [0.727068, 5.124721, 7.684856], [2.178663, 7.48631, 6.949504], [0.724017, 3.175572, 5.735869], [3.650676, 8.857692, 17.568239], [5.103443, 2.544571, 18.167923], [3.650676, 4.840929, 18.974945], [5.092957, 7.365997, 19.719367], [3.650676, 1.083458, 20.333966], [5.114773, 3.495903, 21.004198], [3.650676, 5.935028, 21.737436], [5.105263, 8.381621, 22.413244], [3.650676, 1.209228, 0.345246], [5.106623, 3.659854, 1.036566], [3.650676, 6.083901, 1.774556], [5.106929, 8.513093, 2.399378], [3.650676, 2.228828, 3.043606], [5.11033, 4.705586, 3.849], [3.650676, 7.056853, 4.546937], [5.113509, 0.770138, 5.109027], [5.048616, 6.334711, 17.085691], [3.650676, 2.279711, 15.712227], [5.321126, 4.646034, 14.952386], [3.650676, 6.988053, 14.583068], [5.021141, 0.726756, 13.630017], [3.650676, 3.240593, 13.002692], [5.077858, 5.746172, 12.354109], [3.650676, 8.137131, 11.588783], [5.088342, 1.8336, 10.837626], [3.650676, 4.221079, 10.275059], [5.116459, 6.660483, 9.636869], [3.650676, 9.093755, 8.773709], [5.106566, 2.68619, 8.107765], [3.650676, 5.138802, 7.59554], [5.12269, 7.48631, 6.949504], [3.650676, 3.151977, 5.707449], [6.552178, 8.845792, 17.758716], [8.025157, 2.545201, 18.139817], [6.578273, 4.883699, 18.938542], [8.025157, 7.360334, 19.752285], [6.570252, 1.102663, 20.389169], [8.025157, 3.513094, 20.99667], [6.562681, 5.935875, 21.741889], [8.025157, 8.378952, 22.435106], [6.569256, 1.221738, 0.364245], [8.025157, 3.663528, 1.042923], [6.562955, 6.087241, 1.77573], [8.025157, 8.521206, 2.407387], [6.565197, 2.241912, 3.060868], [8.025157, 4.710399, 3.844411], [6.568999, 7.0635, 4.537488], [8.025157, 0.773442, 5.115073], [8.025157, 6.461484, 17.04821], [6.454867, 1.931659, 15.704376], [8.025157, 4.171976, 15.674091], [6.401885, 7.661439, 15.131691], [8.025157, 0.628905, 13.671413], [6.588054, 3.073529, 13.023834], [8.025157, 5.885118, 13.15451], [6.527862, 8.149876, 11.608395], [8.025157, 1.778263, 10.880739], [6.603711, 4.271663, 10.46098], [8.025157, 6.662146, 9.734634], [6.578071, 9.113509, 8.78066], [8.025157, 2.721657, 8.170765], [6.574284, 5.124721, 7.684856], [8.025157, 7.476165, 6.956197], [6.577335, 3.175572, 5.735869]]}}, {"cell": "Σ9(221) tilt boundary with one La", "site": "in place of one Au, 0.5 Å from site 4, with like sites only 2.92 Å apart, 13 neighbours at 2.97–3.52 Å and the next at 4.22", "energy_from_the_grain_eV": -0.632, "k_mesh": [4, 4, 2], "energy_eV": -1256797.2619815222, "stress_GPa": [[0.6158, -0.0, -0.0], [-0.0, -0.2697, 0.3094], [-0.0, 0.3094, -1.2429]], "total_site_moment_bohr_magnetons": 0.0, "start_made_by": "relaxation in the learned potential PET-OMat", "start_angstrom": {"symbols": ["Au", "Au", "Au", "Au", "Au", "Au", "Au", "Au", "Au", "Au", "Au", "Au", "Au", "Au", "Au", "Au", "Au", "Au", "Au", "Au", "Au", "Au", "Au", "Au", "Au", "Au", "Au", "Au", "La", "Au", "Au", "Au", "Au", "Au", "Au", "Au", "Au", "Au", "Au", "Au", "Au", "Au", "Au", "Au", "Au", "Au", "Au", "Au", "Au", "Au", "Au", "Au", "Au", "Au", "Au", "Au", "Au", "Au", "Au", "Au", "Au", "Au", "Au", "Au", "Au", "Au", "Au", "Au", "Au", "Au", "Au", "Au", "Au", "Au", "Au", "Au", "Au", "Au", "Au", "Au", "Au", "Au", "Au", "Au", "Au", "Au", "Au", "Au", "Au", "Au", "Au", "Au", "Au", "Au", "Au", "Au"], "cell": [[8.748961, 0.0, 0.0], [0.0, 8.748961, 0.0], [0.0, 0.874896, 22.723757]], "positions": [[0.735216, 8.938833, 17.645657], [2.192516, 2.657076, 18.179483], [0.734484, 5.006003, 18.89325], [2.192516, 7.473113, 19.689206], [0.736204, 1.214479, 20.334046], [2.192516, 3.638031, 20.971665], [0.7335, 6.063157, 21.708572], [2.192516, 8.508039, 22.38228], [0.733236, 1.334148, 0.323896], [2.192516, 3.787884, 1.00824], [0.733836, 6.238042, 1.737968], [2.192516, 8.622892, 2.394019], [0.730569, 2.331132, 3.002519], [2.192516, 4.858952, 3.778952], [0.740157, 7.183124, 4.586909], [2.192516, 0.894758, 5.122535], [2.192516, 6.545461, 17.009581], [0.728223, 2.189776, 15.769216], [2.192516, 4.548381, 15.125047], [0.728404, 7.004966, 14.611866], [2.192516, 0.591266, 13.941549], [0.732118, 3.018939, 13.063392], [2.192516, 5.449109, 12.439849], [0.730757, 7.875078, 11.875489], [2.192516, 1.506216, 11.070137], [0.743097, 3.939674, 10.325607], [2.192516, 6.401386, 9.77184], [0.644221, 8.746192, 9.127494], [2.192516, 2.260316, 7.974426], [0.739449, 5.099536, 7.668032], [2.192516, 7.575998, 7.04079], [0.678185, 3.348195, 5.58947], [3.649816, 8.938833, 17.645657], [5.110479, 2.657541, 18.183159], [3.650548, 5.006003, 18.89325], [5.109641, 7.476566, 19.697341], [3.648828, 1.214479, 20.334046], [5.109709, 3.638162, 20.970103], [3.651533, 6.063157, 21.708572], [5.100243, 8.527661, 22.387838], [3.651797, 1.334148, 0.323896], [5.11114, 3.786385, 1.008501], [3.651196, 6.238042, 1.737968], [5.10533, 8.648312, 2.435182], [3.654464, 2.331132, 3.002519], [5.142993, 4.888312, 3.742994], [3.644876, 7.183124, 4.586909], [5.096376, 0.876306, 5.211793], [5.10921, 6.553977, 17.014878], [3.656809, 2.189776, 15.769216], [5.11378, 4.550889, 15.137569], [3.656629, 7.004966, 14.611866], [5.110131, 0.606854, 13.884485], [3.652914, 3.018939, 13.063392], [5.117558, 5.469797, 12.457018], [3.654275, 7.875078, 11.875489], [5.104555, 1.575086, 11.0122], [3.641936, 3.939674, 10.325607], [5.155851, 6.385447, 9.790614], [3.740811, 8.746192, 9.127494], [5.15163, 2.56409, 8.069852], [3.645583, 5.099536, 7.668032], [5.118869, 7.506607, 7.009328], [3.706848, 3.348195, 5.58947], [6.566997, 8.940178, 17.64994], [8.023514, 2.657541, 18.183159], [6.566997, 5.008917, 18.892581], [8.024352, 7.476566, 19.697341], [6.566997, 1.214654, 20.340843], [8.024285, 3.638162, 20.970103], [6.566997, 6.064228, 21.709438], [8.033751, 8.527661, 22.387838], [6.566997, 1.337478, 0.335176], [8.022854, 3.786385, 1.008501], [6.566997, 6.274986, 1.696585], [8.028663, 8.648312, 2.435182], [6.566997, 2.330797, 3.029163], [7.991, 4.888312, 3.742994], [6.566997, 7.222615, 4.567474], [8.037617, 0.876306, 5.211793], [8.024783, 6.553977, 17.014878], [6.566997, 2.178989, 15.764133], [8.020213, 4.550889, 15.137569], [6.566997, 7.022826, 14.603924], [8.023862, 0.606854, 13.884485], [6.566997, 3.022534, 13.058202], [8.016435, 5.469797, 12.457018], [6.566997, 7.933652, 11.813463], [8.029439, 1.575086, 11.0122], [6.566997, 3.938756, 10.339014], [7.978142, 6.385447, 9.790614], [6.566997, 8.972501, 8.946919], [7.982363, 2.56409, 8.069852], [6.566997, 5.121594, 7.645152], [8.015125, 7.506607, 7.009328], [6.566997, 3.291571, 5.643536]]}, "relaxed_by_dft_angstrom": {"symbols": ["Au", "Au", "Au", "Au", "Au", "Au", "Au", "Au", "Au", "Au", "Au", "Au", "Au", "Au", "Au", "Au", "Au", "Au", "Au", "Au", "Au", "Au", "Au", "Au", "Au", "Au", "Au", "Au", "La", "Au", "Au", "Au", "Au", "Au", "Au", "Au", "Au", "Au", "Au", "Au", "Au", "Au", "Au", "Au", "Au", "Au", "Au", "Au", "Au", "Au", "Au", "Au", "Au", "Au", "Au", "Au", "Au", "Au", "Au", "Au", "Au", "Au", "Au", "Au", "Au", "Au", "Au", "Au", "Au", "Au", "Au", "Au", "Au", "Au", "Au", "Au", "Au", "Au", "Au", "Au", "Au", "Au", "Au", "Au", "Au", "Au", "Au", "Au", "Au", "Au", "Au", "Au", "Au", "Au", "Au", "Au"], "cell": [[8.748961, 0.0, 0.0], [0.0, 8.748961, 0.0], [0.0, 0.874896, 22.723757]], "positions": [[0.733634, 8.947589, 17.649343], [2.192516, 2.672946, 18.16593], [0.734776, 5.014469, 18.894508], [2.192516, 7.476961, 19.68621], [0.737188, 1.22153, 20.330662], [2.192516, 3.639055, 20.966099], [0.732356, 6.058398, 21.708187], [2.192516, 8.500038, 22.365942], [0.733035, 1.335565, 0.320276], [2.192516, 3.784821, 1.010881], [0.731904, 6.229213, 1.732506], [2.192516, 8.613008, 2.361291], [0.72677, 2.327918, 3.001012], [2.192516, 4.860376, 3.777708], [0.738365, 7.181772, 4.579729], [2.192516, 0.879898, 5.071952], [2.192516, 6.554654, 17.009873], [0.730158, 2.184242, 15.763412], [2.192516, 4.549338, 15.127406], [0.724729, 7.000249, 14.618696], [2.192516, 0.582635, 13.946179], [0.733349, 3.017317, 13.065145], [2.192516, 5.451982, 12.442336], [0.73552, 7.880174, 11.887358], [2.192516, 1.513741, 11.062111], [0.746622, 3.9453, 10.337827], [2.192516, 6.420729, 9.773138], [0.630274, 8.744352, 9.129885], [2.192516, 2.231165, 7.956213], [0.743691, 5.087709, 7.684536], [2.192516, 7.580528, 7.033566], [0.6791, 3.348606, 5.589769], [3.651398, 8.947589, 17.649343], [5.110552, 2.671326, 18.173409], [3.650257, 5.014469, 18.894508], [5.110033, 7.485177, 19.698243], [3.647844, 1.22153, 20.330662], [5.108676, 3.637909, 20.969317], [3.652676, 6.058398, 21.708187], [5.101918, 8.52592, 22.379423], [3.651997, 1.335565, 0.320276], [5.112391, 3.78338, 1.011015], [3.653129, 6.229213, 1.732506], [5.106492, 8.639888, 2.425519], [3.658262, 2.327918, 3.001012], [5.14557, 4.888375, 3.747166], [3.646667, 7.181772, 4.579729], [5.092538, 0.872591, 5.211585], [5.108588, 6.559366, 17.019824], [3.654875, 2.184242, 15.763412], [5.114055, 4.549583, 15.143078], [3.660304, 7.000249, 14.618696], [5.110942, 0.604501, 13.88328], [3.651683, 3.017317, 13.065145], [5.117895, 5.482376, 12.467554], [3.649513, 7.880174, 11.887358], [5.103934, 1.578218, 11.013626], [3.638411, 3.9453, 10.337827], [5.151779, 6.389194, 9.800121], [3.754758, 8.744352, 9.129885], [5.153661, 2.560249, 8.077047], [3.641342, 5.087709, 7.684536], [5.117262, 7.488306, 7.007326], [3.705932, 3.348606, 5.589769], [6.566997, 8.946963, 17.646486], [8.023441, 2.671326, 18.173409], [6.566997, 5.016951, 18.899784], [8.02396, 7.485177, 19.698243], [6.566997, 1.224136, 20.334691], [8.025318, 3.637909, 20.969317], [6.566997, 6.061002, 21.70818], [8.032075, 8.52592, 22.379423], [6.566997, 1.337502, 0.337002], [8.021602, 3.78338, 1.011015], [6.566997, 6.266865, 1.694619], [8.027501, 8.639888, 2.425519], [6.566997, 2.323448, 3.037576], [7.988423, 4.888375, 3.747166], [6.566997, 7.224821, 4.571894], [8.041456, 0.872591, 5.211585], [8.025405, 6.559366, 17.019824], [6.566997, 2.180189, 15.759929], [8.019939, 4.549583, 15.143078], [6.566997, 7.025326, 14.614614], [8.023052, 0.604501, 13.88328], [6.566997, 3.024418, 13.057412], [8.016099, 5.482376, 12.467554], [6.566997, 7.939621, 11.815871], [8.030059, 1.578218, 11.013626], [6.566997, 3.943416, 10.354522], [7.982214, 6.389194, 9.800121], [6.566997, 8.975844, 8.937389], [7.980333, 2.560249, 8.077047], [6.566997, 5.110441, 7.668937], [8.016732, 7.488306, 7.007326], [6.566997, 3.287343, 5.651108]]}}, {"cell": "clean Σ11(113) tilt boundary", "k_mesh": [4, 4, 2], "energy_eV": -1263695.1050534805, "stress_GPa": [[1.6013, 0.0228, -0.0602], [0.0228, 1.009, -0.0839], [-0.0602, -0.0839, 0.1366]], "total_site_moment_bohr_magnetons": 0.0, "start_made_by": "relaxation in the learned potential PET-OMat", "start_angstrom": {"symbols": ["Au", "Au", "Au", "Au", "Au", "Au", "Au", "Au", "Au", "Au", "Au", "Au", "Au", "Au", "Au", "Au", "Au", "Au", "Au", "Au", "Au", "Au", "Au", "Au", "Au", "Au", "Au", "Au", "Au", "Au", "Au", "Au", "Au", "Au", "Au", "Au", "Au", "Au", "Au", "Au", "Au", "Au", "Au", "Au", "Au", "Au", "Au", "Au", "Au", "Au", "Au", "Au", "Au", "Au", "Au", "Au", "Au", "Au", "Au", "Au", "Au", "Au", "Au", "Au", "Au", "Au", "Au", "Au", "Au", "Au", "Au", "Au", "Au", "Au", "Au", "Au", "Au", "Au", "Au", "Au", "Au", "Au", "Au", "Au", "Au", "Au", "Au", "Au", "Au", "Au", "Au", "Au", "Au", "Au", "Au", "Au"], "cell": [[8.748961, 0.0, -0.0], [0.0, 9.672341, 0.0], [-1.45816, 0.322411, 20.203903]], "positions": [[1.474496, 0.889188, 15.903014], [1.472455, 3.501271, 17.052538], [0.012107, 1.27836, 18.371809], [0.009896, 3.880504, 19.562474], [2.925532, 1.340649, 0.649553], [2.923322, 3.942793, 1.840217], [1.462973, 1.719882, 3.159488], [1.460933, 4.331966, 4.309012], [0.013176, 3.117841, 14.535569], [1.46879, 0.89803, 13.159774], [1.469209, 3.515287, 12.022887], [0.009664, 1.307419, 10.686783], [2.925765, 3.913735, 9.525243], [1.46622, 1.705866, 8.18914], [1.466639, 4.323123, 7.052253], [2.922253, 2.103312, 5.676458], [2.932656, 5.725358, 15.903014], [2.930615, 8.337442, 17.052538], [1.470267, 6.114531, 18.371809], [1.468057, 8.716675, 19.562474], [4.383692, 6.17682, 0.649553], [4.381482, 8.778964, 1.840217], [2.921134, 6.556053, 3.159488], [2.919093, 9.168136, 4.309012], [1.471336, 7.954012, 14.535569], [2.92695, 5.734201, 13.159774], [2.927369, 8.351458, 12.022887], [1.467824, 6.143589, 10.686783], [4.383925, 8.749905, 9.525243], [2.92438, 6.542037, 8.18914], [2.924799, 9.159294, 7.052253], [4.380413, 6.939483, 5.676458], [4.390816, 0.889188, 15.903014], [4.388776, 3.501271, 17.052538], [2.928428, 1.27836, 18.371809], [2.926217, 3.880504, 19.562474], [5.841853, 1.340649, 0.649553], [5.839642, 3.942793, 1.840217], [4.379294, 1.719882, 3.159488], [4.377253, 4.331966, 4.309012], [2.929496, 3.117841, 14.535569], [4.38511, 0.89803, 13.159774], [4.385529, 3.515287, 12.022887], [2.925984, 1.307419, 10.686783], [5.842086, 3.913735, 9.525243], [4.382541, 1.705866, 8.18914], [4.382959, 4.323123, 7.052253], [5.838574, 2.103312, 5.676458], [5.848977, 5.725358, 15.903014], [5.846936, 8.337442, 17.052538], [4.386588, 6.114531, 18.371809], [4.384377, 8.716675, 19.562474], [7.300013, 6.17682, 0.649553], [7.297802, 8.778964, 1.840217], [5.837454, 6.556053, 3.159488], [5.835413, 9.168136, 4.309012], [4.387656, 7.954012, 14.535569], [5.84327, 5.734201, 13.159774], [5.843689, 8.351458, 12.022887], [4.384144, 6.143589, 10.686783], [7.300246, 8.749905, 9.525243], [5.840701, 6.542037, 8.18914], [5.84112, 9.159294, 7.052253], [7.296734, 6.939483, 5.676458], [7.307137, 0.889188, 15.903014], [7.305096, 3.501271, 17.052538], [5.844748, 1.27836, 18.371809], [5.842537, 3.880504, 19.562474], [0.009212, 1.340649, 0.649553], [0.007001, 3.942793, 1.840217], [7.295614, 1.719882, 3.159488], [7.293574, 4.331966, 4.309012], [5.845817, 3.117841, 14.535569], [7.301431, 0.89803, 13.159774], [7.30185, 3.515287, 12.022887], [5.842305, 1.307419, 10.686783], [0.009445, 3.913735, 9.525243], [7.298861, 1.705866, 8.18914], [7.29928, 4.323123, 7.052253], [0.005933, 2.103312, 5.676458], [0.016336, 5.725358, 15.903014], [0.014295, 8.337442, 17.052538], [7.302908, 6.114531, 18.371809], [7.300698, 8.716675, 19.562474], [1.467372, 6.17682, 0.649553], [1.465161, 8.778964, 1.840217], [0.004813, 6.556053, 3.159488], [0.002772, 9.168136, 4.309012], [7.303977, 7.954012, 14.535569], [0.010629, 5.734201, 13.159774], [0.011048, 8.351458, 12.022887], [7.300465, 6.143589, 10.686783], [1.467605, 8.749905, 9.525243], [0.00806, 6.542037, 8.18914], [0.008479, 9.159294, 7.052253], [1.464093, 6.939483, 5.676458]]}, "relaxed_by_dft_angstrom": {"symbols": ["Au", "Au", "Au", "Au", "Au", "Au", "Au", "Au", "Au", "Au", "Au", "Au", "Au", "Au", "Au", "Au", "Au", "Au", "Au", "Au", "Au", "Au", "Au", "Au", "Au", "Au", "Au", "Au", "Au", "Au", "Au", "Au", "Au", "Au", "Au", "Au", "Au", "Au", "Au", "Au", "Au", "Au", "Au", "Au", "Au", "Au", "Au", "Au", "Au", "Au", "Au", "Au", "Au", "Au", "Au", "Au", "Au", "Au", "Au", "Au", "Au", "Au", "Au", "Au", "Au", "Au", "Au", "Au", "Au", "Au", "Au", "Au", "Au", "Au", "Au", "Au", "Au", "Au", "Au", "Au", "Au", "Au", "Au", "Au", "Au", "Au", "Au", "Au", "Au", "Au", "Au", "Au", "Au", "Au", "Au", "Au"], "cell": [[8.748961, 0.0, 0.0], [0.0, 9.672341, 0.0], [-1.45816, 0.322411, 20.203903]], "positions": [[1.462733, 0.82337, 15.901835], [1.465332, 3.448402, 17.048125], [0.008065, 1.247848, 18.374719], [0.009498, 3.867455, 19.557189], [2.92593, 1.353698, 0.654838], [2.927363, 3.973306, 1.837307], [1.470097, 1.772751, 3.163901], [1.472696, 4.397784, 4.310191], [0.010022, 3.039723, 14.536268], [1.473554, 0.843399, 13.15572], [1.470501, 3.47619, 12.028495], [0.010741, 1.298794, 10.679949], [2.924688, 3.92236, 9.532078], [1.464928, 1.744964, 8.183531], [1.461875, 4.377754, 7.056307], [2.925407, 2.181431, 5.675758], [2.920893, 5.65954, 15.901835], [2.923492, 8.284573, 17.048125], [1.466226, 6.084018, 18.374719], [1.467659, 8.703626, 19.557189], [4.384091, 6.189869, 0.654838], [4.385524, 8.809476, 1.837307], [2.928257, 6.608922, 3.163901], [2.930856, 9.233954, 4.310191], [1.468182, 7.875893, 14.536268], [2.931714, 5.67957, 13.15572], [2.928662, 8.31236, 12.028495], [1.468901, 6.134964, 10.679949], [4.382848, 8.75853, 9.532078], [2.923088, 6.581134, 8.183531], [2.920035, 9.213925, 7.056307], [4.383567, 7.017601, 5.675758], [4.379053, 0.82337, 15.901835], [4.381652, 3.448402, 17.048125], [2.924386, 1.247848, 18.374719], [2.925819, 3.867455, 19.557189], [5.842251, 1.353698, 0.654838], [5.843684, 3.973306, 1.837307], [4.386417, 1.772751, 3.163901], [4.389017, 4.397784, 4.310191], [2.926343, 3.039723, 14.536268], [4.389874, 0.843399, 13.15572], [4.386822, 3.47619, 12.028495], [2.927061, 1.298794, 10.679949], [5.841008, 3.92236, 9.532078], [4.381248, 1.744964, 8.183531], [4.378195, 4.377754, 7.056307], [5.841727, 2.181431, 5.675758], [5.837213, 5.65954, 15.901835], [5.839812, 8.284573, 17.048125], [4.382546, 6.084018, 18.374719], [4.383979, 8.703626, 19.557189], [7.300411, 6.189869, 0.654838], [7.301844, 8.809476, 1.837307], [5.844578, 6.608922, 3.163901], [5.847177, 9.233954, 4.310191], [4.384503, 7.875893, 14.536268], [5.848035, 5.67957, 13.15572], [5.844982, 8.31236, 12.028495], [4.385221, 6.134964, 10.679949], [7.299168, 8.75853, 9.532078], [5.839408, 6.581134, 8.183531], [5.836355, 9.213925, 7.056307], [7.299887, 7.017601, 5.675758], [7.295373, 0.82337, 15.901835], [7.297973, 3.448402, 17.048125], [5.840706, 1.247848, 18.374719], [5.842139, 3.867455, 19.557189], [0.00961, 1.353698, 0.654838], [0.011043, 3.973306, 1.837307], [7.302738, 1.772751, 3.163901], [7.305337, 4.397784, 4.310191], [5.842663, 3.039723, 14.536268], [7.306195, 0.843399, 13.15572], [7.303142, 3.47619, 12.028495], [5.843382, 1.298794, 10.679949], [0.008368, 3.92236, 9.532078], [7.297568, 1.744964, 8.183531], [7.294516, 4.377754, 7.056307], [0.009086, 2.181431, 5.675758], [0.004572, 5.65954, 15.901835], [0.007172, 8.284573, 17.048125], [7.298866, 6.084018, 18.374719], [7.300299, 8.703626, 19.557189], [1.46777, 6.189869, 0.654838], [1.469203, 8.809476, 1.837307], [0.011937, 6.608922, 3.163901], [0.014536, 9.233954, 4.310191], [7.300823, 7.875893, 14.536268], [0.015394, 5.67957, 13.15572], [0.012341, 8.31236, 12.028495], [7.301542, 6.134964, 10.679949], [1.466528, 8.75853, 9.532078], [0.006767, 6.581134, 8.183531], [0.003715, 9.213925, 7.056307], [1.467247, 7.017601, 5.675758]]}}, {"cell": "Σ11(113) tilt boundary with one La", "site": "in place of one Au, 0.1 Å from site 3, with like sites only 2.92 Å apart, 12 neighbours at 2.99–3.15 Å and the next at 3.96", "energy_from_the_grain_eV": -0.543, "k_mesh": [4, 4, 2], "energy_eV": -1256798.619125706, "stress_GPa": [[0.2781, 0.0218, -0.0298], [0.0218, -0.2757, -0.0606], [-0.0298, -0.0606, -1.4168]], "total_site_moment_bohr_magnetons": 0.0, "start_made_by": "relaxation in the learned potential PET-OMat", "start_angstrom": {"symbols": ["Au", "Au", "Au", "Au", "Au", "Au", "Au", "Au", "Au", "Au", "Au", "Au", "Au", "Au", "Au", "Au", "Au", "Au", "Au", "Au", "Au", "Au", "Au", "Au", "Au", "Au", "Au", "Au", "Au", "Au", "Au", "La", "Au", "Au", "Au", "Au", "Au", "Au", "Au", "Au", "Au", "Au", "Au", "Au", "Au", "Au", "Au", "Au", "Au", "Au", "Au", "Au", "Au", "Au", "Au", "Au", "Au", "Au", "Au", "Au", "Au", "Au", "Au", "Au", "Au", "Au", "Au", "Au", "Au", "Au", "Au", "Au", "Au", "Au", "Au", "Au", "Au", "Au", "Au", "Au", "Au", "Au", "Au", "Au", "Au", "Au", "Au", "Au", "Au", "Au", "Au", "Au", "Au", "Au", "Au", "Au"], "cell": [[8.748961, 0.0, 0.0], [0.0, 9.672341, 0.0], [-1.45816, 0.322411, 20.203903]], "positions": [[1.460424, 0.779082, 15.902677], [1.465896, 3.396775, 17.048904], [0.007239, 1.229222, 18.370638], [0.007674, 3.850111, 19.545696], [2.917702, 1.336191, 0.641053], [2.921416, 3.969615, 1.806059], [1.460736, 1.895373, 3.158585], [1.497566, 4.537074, 4.31489], [0.007133, 2.997223, 14.549148], [1.471906, 0.815744, 13.163278], [1.469977, 3.449856, 12.050788], [0.012412, 1.325687, 10.685861], [2.921776, 3.9112, 9.571247], [1.453098, 1.859687, 8.202449], [1.493951, 4.505796, 7.057371], [2.91436, 2.18303, 5.685181], [2.915669, 5.611773, 15.914192], [2.921526, 8.244971, 17.048679], [1.469153, 6.050342, 18.361801], [1.468021, 8.691895, 19.54548], [4.386062, 6.148952, 0.585152], [4.387614, 8.765899, 1.820068], [2.900966, 6.630125, 3.026788], [2.890138, 9.289096, 4.296081], [1.466725, 7.84367, 14.55339], [2.93612, 5.639045, 13.189163], [2.92934, 8.283619, 12.053499], [1.449705, 6.131168, 10.774826], [4.384613, 8.713196, 9.558367], [2.901303, 6.595802, 8.321262], [2.87418, 9.263021, 7.084293], [4.382911, 6.916218, 5.671626], [4.375858, 0.778793, 15.903649], [4.37821, 3.401648, 17.04828], [2.924694, 1.210978, 18.368183], [2.927809, 3.821875, 19.545737], [5.851558, 1.336812, 0.640378], [5.853258, 3.968937, 1.80953], [4.39026, 1.685887, 3.095466], [4.387368, 4.249083, 4.258203], [2.925622, 2.992122, 14.546635], [4.389307, 0.801854, 13.165361], [4.388223, 3.428322, 12.052147], [2.920422, 1.273007, 10.701715], [5.852575, 3.912361, 9.572497], [4.383664, 1.661543, 8.256575], [4.384801, 4.241692, 7.117021], [5.859149, 2.185072, 5.681887], [5.826884, 5.616326, 15.903495], [5.837101, 8.255266, 17.043122], [4.382837, 6.050071, 18.35349], [4.385571, 8.691556, 19.542159], [7.325058, 6.199858, 0.56563], [7.320812, 8.854861, 1.816508], [5.875275, 6.631526, 3.02643], [5.895477, 9.287829, 4.295822], [4.38198, 7.835899, 14.548755], [5.849511, 5.638695, 13.182254], [5.845771, 8.284623, 12.050772], [4.388705, 6.087682, 10.752142], [7.318376, 8.785351, 9.565136], [5.868194, 6.5945, 8.317395], [5.880098, 9.263663, 7.082903], [7.354956, 7.163104, 5.679765], [7.293639, 0.786468, 15.904663], [7.294553, 3.40739, 17.04992], [5.840937, 1.229328, 18.368625], [5.845759, 3.849685, 19.547154], [0.009933, 1.390592, 0.65878], [0.013116, 4.050865, 1.831444], [7.320292, 1.895149, 3.157966], [7.279787, 4.537068, 4.316026], [5.840016, 2.99476, 14.548922], [7.305153, 0.815122, 13.164586], [7.307968, 3.448345, 12.050478], [5.853383, 1.273956, 10.701074], [0.012956, 3.988158, 9.546967], [7.312654, 1.859646, 8.201422], [7.277566, 4.505591, 7.058818], [0.012176, 2.362273, 5.680506], [0.010557, 5.617056, 15.930209], [0.005627, 8.257621, 17.049188], [7.293783, 6.062296, 18.32764], [7.300564, 8.720527, 19.535544], [1.44164, 6.199792, 0.565588], [1.452037, 8.853768, 1.817262], [0.013147, 6.701047, 3.122688], [0.019258, 9.383387, 4.303646], [7.298928, 7.844118, 14.550551], [0.016613, 5.640569, 13.218085], [0.012835, 8.302692, 12.064109], [7.330372, 6.132007, 10.770813], [1.449625, 8.785741, 9.566928], [0.011788, 6.659681, 8.229099], [0.00297, 9.355377, 7.080074], [1.409965, 7.164267, 5.679734]]}, "relaxed_by_dft_angstrom": {"symbols": ["Au", "Au", "Au", "Au", "Au", "Au", "Au", "Au", "Au", "Au", "Au", "Au", "Au", "Au", "Au", "Au", "Au", "Au", "Au", "Au", "Au", "Au", "Au", "Au", "Au", "Au", "Au", "Au", "Au", "Au", "Au", "La", "Au", "Au", "Au", "Au", "Au", "Au", "Au", "Au", "Au", "Au", "Au", "Au", "Au", "Au", "Au", "Au", "Au", "Au", "Au", "Au", "Au", "Au", "Au", "Au", "Au", "Au", "Au", "Au", "Au", "Au", "Au", "Au", "Au", "Au", "Au", "Au", "Au", "Au", "Au", "Au", "Au", "Au", "Au", "Au", "Au", "Au", "Au", "Au", "Au", "Au", "Au", "Au", "Au", "Au", "Au", "Au", "Au", "Au", "Au", "Au", "Au", "Au", "Au", "Au"], "cell": [[8.748961, 0.0, 0.0], [0.0, 9.672341, 0.0], [-1.45816, 0.322411, 20.203903]], "positions": [[1.46429, 0.78257, 15.906278], [1.466006, 3.402049, 17.050939], [0.005907, 1.229829, 18.37429], [0.006179, 3.861979, 19.542048], [2.920287, 1.355337, 0.639921], [2.923744, 3.981396, 1.803444], [1.459391, 1.887877, 3.153317], [1.504005, 4.520281, 4.313907], [0.010424, 2.998605, 14.551047], [1.470273, 0.821548, 13.16371], [1.46898, 3.459542, 12.053102], [0.012682, 1.328119, 10.686392], [2.922612, 3.921758, 9.574699], [1.455636, 1.849288, 8.200995], [1.492897, 4.484863, 7.057713], [2.915695, 2.164214, 5.683722], [2.918452, 5.612453, 15.914098], [2.922994, 8.249031, 17.047908], [1.468014, 6.064687, 18.356415], [1.469545, 8.704907, 19.553568], [4.386775, 6.16441, 0.583359], [4.385779, 8.78165, 1.829893], [2.900532, 6.62861, 3.021808], [2.883819, 9.277706, 4.297634], [1.469033, 7.850204, 14.548673], [2.934863, 5.653202, 13.188603], [2.931751, 8.301063, 12.045323], [1.451313, 6.136199, 10.774859], [4.385065, 8.733543, 9.548711], [2.901565, 6.589861, 8.325895], [2.878576, 9.252238, 7.082523], [4.384531, 6.878481, 5.675182], [4.379685, 0.779436, 15.907291], [4.380459, 3.401514, 17.050739], [2.922744, 1.219, 18.368082], [2.924635, 3.841793, 19.536396], [5.849347, 1.351848, 0.633342], [5.849903, 3.978079, 1.802385], [4.389971, 1.685957, 3.093883], [4.391164, 4.232783, 4.255511], [2.926795, 2.998061, 14.545736], [4.388902, 0.812099, 13.168124], [4.388222, 3.444347, 12.059337], [2.920464, 1.29171, 10.708009], [5.848489, 3.921437, 9.576269], [4.382562, 1.666254, 8.258994], [4.383225, 4.234653, 7.119793], [5.85673, 2.163034, 5.684768], [5.824548, 5.611688, 15.904135], [5.837985, 8.253554, 17.04529], [4.381472, 6.062226, 18.351387], [4.380399, 8.703725, 19.550102], [7.320778, 6.203533, 0.566964], [7.319641, 8.858476, 1.81578], [5.872923, 6.626986, 3.026793], [5.8937, 9.275486, 4.299165], [4.384567, 7.842999, 14.545965], [5.85247, 5.651192, 13.183127], [5.842706, 8.300983, 12.043181], [4.385332, 6.10457, 10.759657], [7.320368, 8.789262, 9.566988], [5.866815, 6.588562, 8.32965], [5.887319, 9.253562, 7.084157], [7.362474, 7.135115, 5.685133], [7.296699, 0.78118, 15.90557], [7.295901, 3.404831, 17.048128], [5.842986, 1.228868, 18.37132], [5.843647, 3.859933, 19.541379], [0.009793, 1.395746, 0.655638], [0.011434, 4.049473, 1.826948], [7.314588, 1.886045, 3.155982], [7.277916, 4.51848, 4.313963], [5.841643, 2.99712, 14.548766], [7.306409, 0.820224, 13.163175], [7.306815, 3.455952, 12.051894], [5.851065, 1.290449, 10.703138], [0.01159, 3.985993, 9.548581], [7.314771, 1.850078, 8.203381], [7.271234, 4.485209, 7.057613], [0.012122, 2.332461, 5.676852], [0.012259, 5.615168, 15.926535], [0.008943, 8.257598, 17.047635], [7.293576, 6.06168, 18.3231], [7.299244, 8.714654, 19.537963], [1.445528, 6.203466, 0.565751], [1.451201, 8.858439, 1.815854], [0.011115, 6.680825, 3.115988], [0.014387, 9.361972, 4.301555], [7.300244, 7.845261, 14.549394], [0.016057, 5.640753, 13.215133], [0.012627, 8.303787, 12.061395], [7.32515, 6.135604, 10.773312], [1.45207, 8.790478, 9.56671], [0.011087, 6.637062, 8.238278], [0.008683, 9.33019, 7.0802], [1.4071, 7.135195, 5.678802]]}}, {"cell": "Σ11(113) tilt boundary with one La", "site": "in place of one Au, 0.4 Å from site 1, with like sites only 2.75 Å apart, 11 neighbours at 2.87–3.18 Å and the next at 3.73", "energy_from_the_grain_eV": -0.393, "k_mesh": [4, 4, 2], "energy_eV": -1256798.4883967773, "stress_GPa": [[0.1249, 0.0095, -0.0461], [0.0095, -0.9231, 0.2358], [-0.0461, 0.2358, -1.2316]], "total_site_moment_bohr_magnetons": 0.0, "start_made_by": "relaxation in the learned potential PET-OMat", "start_angstrom": {"symbols": ["Au", "Au", "Au", "Au", "Au", "Au", "Au", "Au", "Au", "Au", "Au", "Au", "Au", "Au", "Au", "Au", "Au", "Au", "Au", "Au", "Au", "Au", "Au", "Au", "Au", "Au", "Au", "Au", "Au", "Au", "Au", "Au", "Au", "Au", "Au", "Au", "Au", "Au", "Au", "Au", "Au", "Au", "Au", "Au", "Au", "Au", "Au", "Au", "Au", "Au", "Au", "Au", "Au", "Au", "Au", "Au", "Au", "Au", "Au", "Au", "Au", "Au", "Au", "Au", "Au", "Au", "Au", "Au", "Au", "Au", "Au", "La", "Au", "Au", "Au", "Au", "Au", "Au", "Au", "Au", "Au", "Au", "Au", "Au", "Au", "Au", "Au", "Au", "Au", "Au", "Au", "Au", "Au", "Au", "Au", "Au"], "cell": [[8.748961, 0.0, 0.0], [0.0, 9.672341, 0.0], [-1.45816, 0.322411, 20.203903]], "positions": [[1.455236, 0.754523, 15.91931], [1.457507, 3.411417, 17.020115], [0.002193, 1.266987, 18.368857], [0.005728, 3.937909, 19.50829], [2.924409, 1.510738, 0.613061], [2.924296, 4.121154, 1.774828], [1.468813, 1.959809, 3.155819], [1.52197, 4.552792, 4.265862], [-0.00244, 2.940279, 14.559891], [1.475306, 0.711937, 13.186099], [1.506487, 3.358233, 12.122435], [0.020952, 1.130706, 10.740341], [2.932144, 3.878779, 9.513813], [1.498365, 1.718315, 8.25374], [1.418724, 4.350392, 7.028901], [2.931609, 2.26082, 5.693826], [2.913986, 5.601653, 15.894622], [2.920594, 8.244571, 17.034412], [1.460839, 6.104007, 18.34386], [1.465078, 8.770537, 19.519776], [4.371314, 6.304379, 0.606172], [4.363601, 9.01153, 1.774585], [2.927089, 6.820025, 3.095568], [2.937396, 9.396881, 4.295073], [1.464763, 7.783045, 14.533072], [2.93736, 5.602303, 13.15109], [2.931875, 8.208839, 12.020134], [1.481995, 6.055089, 10.660556], [4.366459, 8.659728, 9.53378], [2.934049, 6.513323, 8.122718], [2.921951, 9.202608, 7.039011], [4.404645, 7.066004, 5.629954], [4.374072, 0.75924, 15.921116], [4.381684, 3.41708, 17.050553], [2.922421, 1.267923, 18.367572], [2.923963, 3.93765, 19.50471], [5.841806, 1.481548, 0.633126], [5.845483, 4.124589, 1.834631], [4.395244, 1.958961, 3.15594], [4.325407, 4.552727, 4.26431], [2.932535, 2.951113, 14.573228], [4.39444, 0.712141, 13.185636], [4.363637, 3.358594, 12.114601], [2.930245, 1.218903, 10.727903], [5.762297, 3.773542, 9.712787], [4.356129, 1.715117, 8.254289], [4.448434, 4.346585, 7.025715], [5.82981, 2.150838, 5.769041], [5.827955, 5.596987, 15.891043], [5.834444, 8.245924, 17.03781], [4.384184, 6.107623, 18.356941], [4.381249, 8.763269, 19.53353], [7.296668, 6.284009, 0.629204], [7.303091, 8.951258, 1.783677], [5.811161, 6.835373, 3.078988], [5.811786, 9.423446, 4.267436], [4.382931, 7.783141, 14.535019], [5.853162, 5.569958, 13.144114], [5.850385, 8.173927, 12.025297], [4.388651, 6.053081, 10.659387], [7.303984, 8.601819, 9.5267], [5.864804, 6.525279, 8.11247], [5.746267, 9.219241, 7.096755], [7.305245, 7.449483, 5.62128], [7.286063, 0.758129, 15.925121], [7.29025, 3.419833, 17.053996], [5.837552, 1.265637, 18.379332], [5.838362, 3.928742, 19.547097], [0.007854, 1.481174, 0.635026], [0.000589, 4.123647, 1.836138], [7.304273, 1.924849, 3.153756], [7.297587, 4.635161, 4.609159], [5.846638, 2.944758, 14.568724], [7.308336, 0.698171, 13.192388], [7.303876, 3.333323, 12.096298], [5.840324, 1.130452, 10.739005], [0.104196, 3.773521, 9.72387], [7.30222, 1.562124, 8.306809], [7.312137, 4.195218, 7.468293], [0.0307, 2.160698, 5.76666], [-0.003858, 5.596647, 15.888206], [-0.000802, 8.242127, 17.033196], [7.289039, 6.106333, 18.356745], [7.298024, 8.762258, 19.533125], [1.471098, 6.304748, 0.607632], [1.492058, 9.010032, 1.775907], [0.041845, 6.834073, 3.083261], [0.063636, 9.42706, 4.267726], [7.297202, 7.767614, 14.536059], [0.019695, 5.569171, 13.142677], [0.013036, 8.173732, 12.024771], [7.308435, 5.99369, 10.645108], [1.4925, 8.661907, 9.532318], [0.003808, 6.529518, 8.116925], [0.098789, 9.224667, 7.094778], [1.452952, 7.066918, 5.631532]]}, "relaxed_by_dft_angstrom": {"symbols": ["Au", "Au", "Au", "Au", "Au", "Au", "Au", "Au", "Au", "Au", "Au", "Au", "Au", "Au", "Au", "Au", "Au", "Au", "Au", "Au", "Au", "Au", "Au", "Au", "Au", "Au", "Au", "Au", "Au", "Au", "Au", "Au", "Au", "Au", "Au", "Au", "Au", "Au", "Au", "Au", "Au", "Au", "Au", "Au", "Au", "Au", "Au", "Au", "Au", "Au", "Au", "Au", "Au", "Au", "Au", "Au", "Au", "Au", "Au", "Au", "Au", "Au", "Au", "Au", "Au", "Au", "Au", "Au", "Au", "Au", "Au", "La", "Au", "Au", "Au", "Au", "Au", "Au", "Au", "Au", "Au", "Au", "Au", "Au", "Au", "Au", "Au", "Au", "Au", "Au", "Au", "Au", "Au", "Au", "Au", "Au"], "cell": [[8.748961, 0.0, 0.0], [0.0, 9.672341, 0.0], [-1.45816, 0.322411, 20.203903]], "positions": [[1.459819, 0.774506, 15.929671], [1.458983, 3.431688, 17.018608], [0.004981, 1.284496, 18.376888], [0.002803, 3.942316, 19.509059], [2.923636, 1.509084, 0.620342], [2.924615, 4.101525, 1.776645], [1.466402, 1.94979, 3.163656], [1.522307, 4.541856, 4.27067], [-0.00031, 2.956709, 14.555054], [1.474669, 0.719749, 13.195138], [1.501541, 3.364065, 12.114273], [0.023864, 1.150342, 10.749106], [2.931367, 3.886846, 9.52141], [1.499567, 1.713976, 8.257597], [1.420874, 4.328426, 7.026042], [2.931463, 2.222315, 5.696523], [2.919714, 5.61793, 15.889543], [2.921848, 8.2591, 17.036453], [1.463286, 6.109166, 18.341318], [1.462836, 8.764351, 19.518083], [4.375332, 6.286912, 0.603405], [4.361053, 8.996212, 1.763272], [2.924701, 6.798655, 3.088096], [2.929924, 9.367498, 4.281777], [1.467023, 7.793401, 14.533496], [2.934753, 5.608715, 13.147033], [2.931514, 8.221499, 12.023516], [1.476987, 6.072408, 10.657587], [4.369205, 8.669802, 9.533049], [2.933232, 6.506065, 8.12653], [2.928797, 9.191504, 7.034887], [4.403998, 7.04373, 5.634993], [4.376162, 0.781259, 15.933448], [4.383537, 3.438616, 17.048898], [2.920257, 1.283839, 18.376658], [2.926163, 3.939113, 19.506604], [5.845031, 1.476749, 0.637052], [5.850623, 4.108337, 1.841428], [4.392444, 1.947559, 3.162085], [4.322147, 4.539097, 4.264462], [2.929741, 2.957489, 14.5737], [4.39407, 0.719966, 13.195038], [4.363203, 3.364667, 12.109636], [2.930342, 1.223345, 10.732614], [5.765819, 3.790383, 9.705702], [4.360142, 1.713678, 8.256843], [4.447428, 4.328122, 7.02141], [5.830183, 2.103624, 5.768225], [5.832364, 5.613648, 15.884376], [5.836602, 8.263533, 17.034576], [4.387081, 6.11663, 18.352958], [4.379658, 8.762521, 19.529306], [7.297087, 6.268495, 0.626943], [7.302393, 8.932056, 1.774018], [5.806545, 6.816885, 3.070976], [5.793262, 9.39691, 4.258216], [4.385286, 7.797992, 14.536113], [5.851449, 5.580376, 13.136832], [5.851003, 8.193787, 12.024521], [4.38565, 6.072725, 10.658632], [7.303845, 8.625466, 9.531572], [5.871027, 6.520076, 8.1125], [5.748159, 9.202967, 7.09831], [7.304781, 7.445501, 5.611671], [7.293724, 0.782404, 15.935406], [7.291782, 3.440851, 17.050594], [5.837936, 1.279368, 18.380057], [5.839582, 3.931238, 19.546528], [0.005343, 1.478366, 0.638559], [-0.000125, 4.110228, 1.845345], [7.303068, 1.898951, 3.156867], [7.294185, 4.623096, 4.631486], [5.846092, 2.956486, 14.564919], [7.305886, 0.714862, 13.198832], [7.302125, 3.347887, 12.084797], [5.8369, 1.151859, 10.746822], [0.097046, 3.786398, 9.712155], [7.303534, 1.55332, 8.312097], [7.310982, 4.169152, 7.465007], [0.031975, 2.110831, 5.767328], [-0.001412, 5.616752, 15.886566], [0.002672, 8.258692, 17.032375], [7.286207, 6.117284, 18.350831], [7.298159, 8.761501, 19.525601], [1.470358, 6.28754, 0.602846], [1.489073, 8.995933, 1.766259], [0.044384, 6.816179, 3.074648], [0.067211, 9.399751, 4.261115], [7.297368, 7.789091, 14.5334], [0.01871, 5.578651, 13.141304], [0.01108, 8.192875, 12.027344], [7.307884, 6.018144, 10.649288], [1.492352, 8.670503, 9.53375], [-0.006034, 6.523594, 8.11507], [0.108935, 9.206563, 7.100641], [1.455028, 7.047215, 5.639134]]}}, {"cell": "Σ11(113) tilt boundary with one La", "site": "in place of one Au, 0.1 Å from site 2, with like sites only 2.92 Å apart, 12 neighbours at 2.97–3.08 Å and the next at 3.93", "energy_from_the_grain_eV": -0.191, "k_mesh": [4, 4, 2], "energy_eV": -1256798.2631678546, "stress_GPa": [[0.2094, 0.0156, -0.0297], [0.0156, -0.4272, 0.055], [-0.0297, 0.055, -1.449]], "total_site_moment_bohr_magnetons": 0.0, "start_made_by": "relaxation in the learned potential PET-OMat", "start_angstrom": {"symbols": ["Au", "La", "Au", "Au", "Au", "Au", "Au", "Au", "Au", "Au", "Au", "Au", "Au", "Au", "Au", "Au", "Au", "Au", "Au", "Au", "Au", "Au", "Au", "Au", "Au", "Au", "Au", "Au", "Au", "Au", "Au", "Au", "Au", "Au", "Au", "Au", "Au", "Au", "Au", "Au", "Au", "Au", "Au", "Au", "Au", "Au", "Au", "Au", "Au", "Au", "Au", "Au", "Au", "Au", "Au", "Au", "Au", "Au", "Au", "Au", "Au", "Au", "Au", "Au", "Au", "Au", "Au", "Au", "Au", "Au", "Au", "Au", "Au", "Au", "Au", "Au", "Au", "Au", "Au", "Au", "Au", "Au", "Au", "Au", "Au", "Au", "Au", "Au", "Au", "Au", "Au", "Au", "Au", "Au", "Au", "Au"], "cell": [[8.748961, 0.0, 0.0], [0.0, 9.672341, 0.0], [-1.45816, 0.322411, 20.203903]], "positions": [[1.486783, 0.569521, 15.861153], [1.451892, 3.338964, 17.016385], [-0.031538, 1.116316, 18.45102], [-0.02558, 3.836856, 19.648345], [2.93036, 1.370592, 0.676612], [2.93148, 3.998315, 1.883919], [1.478108, 1.80347, 3.18385], [1.48306, 4.440086, 4.336549], [-0.04247, 3.027533, 14.400169], [1.459298, 0.847682, 13.146087], [1.471892, 3.483492, 11.95811], [0.00653, 1.310576, 10.677389], [2.927188, 3.955999, 9.50848], [1.466147, 1.786169, 8.185807], [1.46313, 4.426579, 7.06459], [2.928299, 2.224697, 5.684754], [2.959539, 5.680156, 15.843776], [2.964908, 8.207387, 17.108009], [1.464827, 6.095389, 18.409524], [1.478069, 8.690376, 19.644152], [4.392647, 6.177791, 0.695252], [4.399279, 8.826595, 1.870167], [2.934483, 6.649654, 3.185353], [2.938723, 9.277587, 4.324059], [1.460624, 7.732595, 14.466384], [2.955584, 5.656185, 13.098451], [2.923733, 8.326657, 12.026092], [1.470399, 6.17049, 10.656073], [4.37439, 8.793105, 9.525953], [2.922411, 6.63246, 8.176688], [2.916028, 9.264692, 7.061228], [4.384589, 7.069117, 5.685185], [4.355652, 0.833529, 15.91445], [4.415716, 3.435138, 17.036578], [2.973889, 1.122002, 18.441618], [2.958615, 3.836921, 19.645291], [5.864346, 1.331871, 0.696279], [5.864958, 3.977715, 1.916287], [4.390473, 1.802852, 3.181774], [4.392084, 4.440434, 4.328696], [2.958185, 3.021642, 14.405325], [4.394428, 0.842352, 13.146545], [4.416641, 3.483593, 11.938606], [2.924426, 1.313188, 10.673839], [5.836732, 3.959848, 9.48038], [4.378403, 1.78598, 8.180667], [4.372802, 4.428583, 7.052248], [5.844159, 2.227825, 5.692026], [5.823421, 5.691686, 15.883979], [5.849327, 8.288102, 17.052322], [4.375654, 6.012499, 18.38397], [4.429244, 8.606105, 19.61816], [7.306333, 6.122511, 0.69373], [7.30927, 8.802094, 1.877336], [5.85134, 6.644124, 3.191861], [5.852482, 9.277304, 4.331061], [4.393219, 7.927968, 14.52255], [5.850533, 5.687015, 13.139445], [5.837245, 8.312374, 12.007433], [4.387021, 6.169614, 10.655663], [7.29962, 8.791698, 9.528241], [5.838201, 6.633758, 8.177458], [5.834156, 9.265632, 7.066336], [7.301753, 7.073985, 5.69124], [7.358925, 0.836703, 15.915577], [7.238392, 3.436899, 17.035628], [5.847906, 1.198825, 18.394104], [5.842635, 3.824663, 19.597119], [-0.006925, 1.332279, 0.699436], [-0.000268, 3.977936, 1.920743], [7.30851, 1.800449, 3.204882], [7.310712, 4.449712, 4.366187], [5.833696, 3.035234, 14.496748], [7.273482, 0.844858, 13.148521], [7.268099, 3.482718, 11.933344], [5.838075, 1.304197, 10.662945], [0.015175, 3.953953, 9.516886], [7.299976, 1.782911, 8.189828], [7.30633, 4.426908, 7.080432], [0.013004, 2.224419, 5.693464], [-0.061753, 5.681387, 15.839277], [-0.013866, 8.212511, 17.097894], [7.309046, 6.014471, 18.379556], [7.273513, 8.601358, 19.617525], [1.469823, 6.177055, 0.696577], [1.470278, 8.826975, 1.868472], [0.017699, 6.642781, 3.192751], [0.025011, 9.276268, 4.329703], [7.276626, 7.930579, 14.520353], [-0.003987, 5.654496, 13.094047], [0.001271, 8.326356, 12.026492], [7.299593, 6.167631, 10.654356], [1.464107, 8.795177, 9.534277], [0.011222, 6.635482, 8.178765], [0.00361, 9.265742, 7.065471], [1.471242, 7.067631, 5.683705]]}, "relaxed_by_dft_angstrom": {"symbols": ["Au", "La", "Au", "Au", "Au", "Au", "Au", "Au", "Au", "Au", "Au", "Au", "Au", "Au", "Au", "Au", "Au", "Au", "Au", "Au", "Au", "Au", "Au", "Au", "Au", "Au", "Au", "Au", "Au", "Au", "Au", "Au", "Au", "Au", "Au", "Au", "Au", "Au", "Au", "Au", "Au", "Au", "Au", "Au", "Au", "Au", "Au", "Au", "Au", "Au", "Au", "Au", "Au", "Au", "Au", "Au", "Au", "Au", "Au", "Au", "Au", "Au", "Au", "Au", "Au", "Au", "Au", "Au", "Au", "Au", "Au", "Au", "Au", "Au", "Au", "Au", "Au", "Au", "Au", "Au", "Au", "Au", "Au", "Au", "Au", "Au", "Au", "Au", "Au", "Au", "Au", "Au", "Au", "Au", "Au", "Au"], "cell": [[8.748961, 0.0, 0.0], [0.0, 9.672341, 0.0], [-1.45816, 0.322411, 20.203903]], "positions": [[1.484383, 0.589222, 15.844769], [1.454826, 3.349459, 17.013981], [-0.038797, 1.122621, 18.454875], [-0.023257, 3.833404, 19.655216], [2.931264, 1.358361, 0.677432], [2.931247, 3.989103, 1.888688], [1.481977, 1.790934, 3.186889], [1.483785, 4.432234, 4.336619], [-0.034652, 3.052788, 14.390478], [1.461249, 0.858294, 13.13683], [1.471374, 3.499745, 11.962808], [0.004856, 1.312552, 10.676921], [2.921198, 3.951498, 9.507912], [1.464426, 1.778971, 8.1865], [1.462354, 4.422447, 7.064855], [2.929244, 2.220292, 5.690505], [2.981094, 5.700955, 15.86066], [2.958862, 8.227195, 17.102897], [1.467475, 6.090362, 18.415136], [1.472057, 8.686258, 19.636511], [4.390711, 6.171143, 0.697689], [4.396109, 8.813074, 1.863711], [2.933357, 6.641153, 3.190436], [2.93692, 9.269837, 4.322794], [1.465511, 7.740128, 14.481552], [2.957065, 5.66985, 13.11383], [2.921795, 8.32676, 12.022511], [1.467194, 6.165119, 10.662415], [4.375097, 8.785959, 9.520179], [2.920469, 6.629831, 8.178069], [2.919251, 9.2592, 7.060547], [4.387973, 7.062852, 5.684365], [4.350165, 0.855864, 15.910995], [4.423394, 3.44661, 17.053924], [2.97797, 1.127895, 18.446329], [2.956843, 3.837761, 19.652737], [5.863378, 1.324025, 0.698783], [5.860845, 3.967976, 1.919744], [4.384134, 1.793078, 3.18194], [4.395147, 4.434181, 4.331568], [2.962986, 3.049116, 14.401522], [4.39522, 0.850637, 13.140663], [4.412135, 3.489399, 11.937586], [2.923814, 1.313027, 10.672355], [5.834787, 3.958134, 9.47736], [4.380998, 1.780455, 8.179372], [4.369247, 4.426999, 7.055533], [5.845732, 2.216448, 5.690444], [5.827922, 5.699337, 15.876669], [5.848926, 8.297873, 17.04294], [4.381534, 6.016617, 18.388146], [4.424327, 8.600124, 19.612221], [7.307037, 6.113034, 0.694021], [7.307547, 8.790668, 1.869166], [5.852647, 6.634598, 3.190484], [5.850093, 9.271982, 4.322599], [4.402046, 7.95321, 14.518115], [5.84716, 5.691895, 13.133393], [5.836786, 8.31585, 11.997753], [4.378957, 6.162429, 10.658175], [7.301563, 8.786225, 9.524074], [5.839103, 6.625428, 8.181933], [5.837608, 9.254456, 7.061803], [7.303652, 7.066543, 5.690831], [7.365074, 0.85821, 15.912042], [7.237541, 3.447101, 17.043688], [5.846037, 1.194584, 18.394743], [5.84408, 3.818831, 19.613677], [-0.003823, 1.322089, 0.704516], [0.004269, 3.966864, 1.925316], [7.306402, 1.792804, 3.199552], [7.309137, 4.442724, 4.364779], [5.837161, 3.04696, 14.495709], [7.275932, 0.852565, 13.141685], [7.266912, 3.489834, 11.932103], [5.83736, 1.303162, 10.658371], [0.012885, 3.949376, 9.513838], [7.298369, 1.777668, 8.184241], [7.305517, 4.424302, 7.078478], [0.012744, 2.21617, 5.691872], [-0.072348, 5.701257, 15.852522], [-0.010654, 8.228201, 17.095132], [7.305886, 6.012338, 18.383046], [7.270317, 8.594578, 19.60919], [1.471747, 6.169211, 0.696776], [1.468455, 8.811903, 1.867519], [0.015113, 6.631305, 3.192467], [0.019718, 9.269072, 4.324518], [7.273458, 7.955098, 14.513443], [-0.011245, 5.667421, 13.107562], [0.004431, 8.325096, 12.026952], [7.300684, 6.161306, 10.656992], [1.463592, 8.79064, 9.534177], [0.012684, 6.629589, 8.181443], [0.00735, 9.25838, 7.064145], [1.471394, 7.063476, 5.683775]]}}, {"cell": "clean Σ5(100) twist boundary", "k_mesh": [4, 4, 2], "energy_eV": -1316346.947718376, "stress_GPa": [[1.8846, -0.038, -0.0541], [-0.038, 1.7833, 0.018], [-0.0541, 0.018, 0.1908]], "total_site_moment_bohr_magnetons": 0.0, "start_made_by": "relaxation in the learned potential PET-OMat", "start_angstrom": {"symbols": ["Au", "Au", "Au", "Au", "Au", "Au", "Au", "Au", "Au", "Au", "Au", "Au", "Au", "Au", "Au", "Au", "Au", "Au", "Au", "Au", "Au", "Au", "Au", "Au", "Au", "Au", "Au", "Au", "Au", "Au", "Au", "Au", "Au", "Au", "Au", "Au", "Au", "Au", "Au", "Au", "Au", "Au", "Au", "Au", "Au", "Au", "Au", "Au", "Au", "Au", "Au", "Au", "Au", "Au", "Au", "Au", "Au", "Au", "Au", "Au", "Au", "Au", "Au", "Au", "Au", "Au", "Au", "Au", "Au", "Au", "Au", "Au", "Au", "Au", "Au", "Au", "Au", "Au", "Au", "Au", "Au", "Au", "Au", "Au", "Au", "Au", "Au", "Au", "Au", "Au", "Au", "Au", "Au", "Au", "Au", "Au", "Au", "Au", "Au", "Au"], "cell": [[8.748961, -2.91632, 0.0], [2.91632, 8.748961, 0.0], [1.749792, -0.583264, 21.268301]], "positions": [[10.52832, 2.248546, 17.20622], [4.685574, 2.324675, 16.860195], [4.673985, 5.31329, 17.206249], [7.675675, 2.337467, 17.205697], [10.43812, -0.601266, 17.205359], [11.928068, 3.802462, 19.191777], [6.127068, 3.735578, 19.197805], [9.05504, 0.870618, 19.289798], [3.24663, 0.924336, 19.188972], [3.276237, 3.7679, 19.193999], [0.018773, 0.001207, 0.010574], [10.527249, -0.582976, 21.277035], [10.520151, 2.338549, 21.267928], [2.93247, 2.913242, 0.02152], [2.925372, 5.834768, 0.012413], [1.524553, 1.449329, 2.097671], [10.176384, 1.483891, 2.09545], [10.205991, 4.327455, 2.100476], [4.397581, 4.381173, 1.99965], [7.325553, 1.516214, 2.091643], [2.9243, 3.003246, 4.083229], [3.014501, 5.853057, 4.08409], [5.776946, 2.914324, 4.083752], [8.778636, -0.061499, 4.0832], [8.767047, 2.927117, 4.429254], [2.695462, 1.97962, 14.71824], [10.855504, 3.252784, 14.71735], [4.333188, 4.31359, 14.71738], [6.668658, 2.67314, 14.717902], [9.053063, 0.868845, 15.063404], [4.685056, 2.32728, 12.633801], [4.145741, 6.396571, 12.731822], [9.364015, -1.114792, 12.734627], [8.74641, 2.862464, 12.725794], [11.046468, 1.177823, 12.729601], [9.642631, -3.206745, 10.644724], [9.058894, 0.871101, 10.633778], [2.635133, 2.047729, 10.646564], [10.817488, 3.204062, 10.642885], [4.393726, 4.380691, 10.655671], [8.767564, 2.924512, 8.655648], [2.406153, 4.073968, 8.559848], [4.706211, 2.389328, 8.563655], [4.088606, 6.366584, 8.554822], [9.30688, -1.14478, 8.557627], [10.757159, 3.272172, 6.571209], [4.399557, 4.382946, 6.226045], [6.783963, 2.578652, 6.571547], [9.119432, 0.938202, 6.572069], [2.597117, 1.999008, 6.572098], [4.695679, -0.667775, 17.20622], [10.518215, 5.240995, 16.860195], [7.590305, -0.519351, 17.206249], [1.843034, -0.578853, 17.205697], [7.521799, 5.231375, 17.205359], [6.095427, 0.886142, 19.191777], [9.043388, -2.097063, 19.197805], [6.138719, 6.703259, 19.289798], [9.079271, 3.840657, 19.188972], [9.108878, 6.684221, 19.193999], [5.851414, 2.917528, 0.010574], [7.610928, 5.249665, 21.277035], [4.68751, -0.577771, 21.267928], [8.765111, 5.829563, 0.02152], [5.841692, 0.002127, 0.012413], [7.357194, 4.36565, 2.097671], [4.343743, -1.432429, 2.09545], [4.37335, 1.411135, 2.100476], [7.313901, -1.451468, 1.99965], [4.409232, 7.348855, 2.091643], [8.756941, 5.919566, 4.083229], [5.930821, 0.020416, 4.08409], [11.609587, 5.830644, 4.083752], [5.862316, 5.771142, 4.0832], [2.934406, 0.010796, 4.429254], [8.528103, 4.89594, 14.71824], [5.022863, 0.336463, 14.71735], [7.249509, -1.519051, 14.71738], [9.584978, -3.159501, 14.717902], [6.136743, 6.701486, 15.063404], [10.517697, 5.2436, 12.633801], [7.062061, 0.56393, 12.731822], [6.447695, 4.717849, 12.734627], [2.913769, -0.053857, 12.725794], [5.213827, -1.738497, 12.729601], [6.72631, 2.625896, 10.644724], [6.142574, 6.703742, 10.633778], [8.467774, 4.96405, 10.646564], [4.984847, 0.287742, 10.642885], [7.310047, -1.45195, 10.655671], [2.934923, 0.008191, 8.655648], [5.322473, -1.758673, 8.559848], [10.538852, 5.305648, 8.563655], [7.004926, 0.533943, 8.554822], [6.39056, 4.687861, 8.557627], [4.924518, 0.355851, 6.571209], [7.315878, -1.449695, 6.226045], [3.867642, 8.411293, 6.571547], [6.203112, 6.770843, 6.572069], [8.429758, 4.915328, 6.572098]]}, "relaxed_by_dft_angstrom": {"symbols": ["Au", "Au", "Au", "Au", "Au", "Au", "Au", "Au", "Au", "Au", "Au", "Au", "Au", "Au", "Au", "Au", "Au", "Au", "Au", "Au", "Au", "Au", "Au", "Au", "Au", "Au", "Au", "Au", "Au", "Au", "Au", "Au", "Au", "Au", "Au", "Au", "Au", "Au", "Au", "Au", "Au", "Au", "Au", "Au", "Au", "Au", "Au", "Au", "Au", "Au", "Au", "Au", "Au", "Au", "Au", "Au", "Au", "Au", "Au", "Au", "Au", "Au", "Au", "Au", "Au", "Au", "Au", "Au", "Au", "Au", "Au", "Au", "Au", "Au", "Au", "Au", "Au", "Au", "Au", "Au", "Au", "Au", "Au", "Au", "Au", "Au", "Au", "Au", "Au", "Au", "Au", "Au", "Au", "Au", "Au", "Au", "Au", "Au", "Au", "Au"], "cell": [[8.748961, -2.91632, 0.0], [2.91632, 8.748961, 0.0], [1.749792, -0.583264, 21.268301]], "positions": [[10.526207, 2.264002, 17.208182], [4.684093, 2.327112, 16.847706], [4.674184, 5.304876, 17.207951], [7.659124, 2.337966, 17.210229], [10.451172, -0.59909, 17.207412], [11.932421, 3.810074, 19.191038], [6.125629, 3.748337, 19.205041], [9.05925, 0.8701, 19.289341], [3.245659, 0.915497, 19.188831], [3.271506, 3.769402, 19.191925], [0.018774, 0.001207, 0.010574], [10.532606, -0.584734, 21.27878], [10.524332, 2.340078, 21.271041], [2.928289, 2.911713, 0.018408], [2.920015, 5.836526, 0.010669], [1.5202, 1.441717, 2.098411], [10.181115, 1.48239, 2.097524], [10.206961, 4.336295, 2.100617], [4.393371, 4.381691, 2.000107], [7.326992, 1.503454, 2.084407], [2.926414, 2.98779, 4.081267], [3.001449, 5.850881, 4.082037], [5.793497, 2.913825, 4.07922], [8.778437, -0.053084, 4.081498], [8.768527, 2.92468, 4.441743], [2.686326, 1.989192, 14.716188], [10.850295, 3.246172, 14.715649], [4.344153, 4.324686, 14.715418], [6.682198, 2.663608, 14.71337], [9.05571, 0.869907, 15.075893], [4.681378, 2.329391, 12.634258], [4.146825, 6.405272, 12.732562], [9.359488, -1.122446, 12.734768], [8.755216, 2.871808, 12.718558], [11.051153, 1.176186, 12.731675], [9.642631, -3.206745, 10.644724], [9.061322, 0.867369, 10.63689], [2.629792, 2.049537, 10.64482], [10.822828, 3.202255, 10.644629], [4.391299, 4.384423, 10.652558], [8.771243, 2.922401, 8.655191], [2.401467, 4.075605, 8.557774], [4.697404, 2.379983, 8.570891], [4.093133, 6.374237, 8.554681], [9.305796, -1.153481, 8.556887], [10.766295, 3.262599, 6.573261], [4.396911, 4.381885, 6.213555], [6.770423, 2.588183, 6.576078], [9.108468, 0.927105, 6.574031], [2.602325, 2.005619, 6.5738], [4.693566, -0.652319, 17.208182], [10.516734, 5.243432, 16.847706], [7.590505, -0.527765, 17.207951], [1.826484, -0.578354, 17.210229], [7.534852, 5.233551, 17.207412], [6.09978, 0.893754, 19.191038], [9.041949, -2.084303, 19.205041], [6.142929, 6.702741, 19.289341], [9.0783, 3.831817, 19.188831], [9.104147, 6.685722, 19.191925], [5.851414, 2.917528, 0.010574], [7.616285, 5.247906, 21.27878], [4.691691, -0.576242, 21.271041], [8.760929, 5.828033, 0.018408], [5.836336, 0.003885, 0.010669], [7.352841, 4.358038, 2.098411], [4.348474, -1.433931, 2.097524], [4.374321, 1.419974, 2.100617], [7.309692, -1.450949, 2.000107], [4.410671, 7.336095, 2.084407], [8.759055, 5.90411, 4.081267], [5.917769, 0.018241, 4.082037], [11.626137, 5.830146, 4.07922], [5.862116, 5.779556, 4.081498], [2.935887, 0.008359, 4.441743], [8.518966, 4.905513, 14.716188], [5.017655, 0.329852, 14.715649], [7.260473, -1.507954, 14.715418], [9.598518, -3.169032, 14.71337], [6.139389, 6.702547, 15.075893], [10.514018, 5.245711, 12.634258], [7.063145, 0.572632, 12.732562], [6.443167, 4.710195, 12.734768], [2.922576, -0.044512, 12.718558], [5.218513, -1.740134, 12.731675], [6.72631, 2.625896, 10.644724], [6.145001, 6.700009, 10.63689], [8.462433, 4.965857, 10.64482], [4.990188, 0.285934, 10.644629], [7.307619, -1.448218, 10.652558], [2.938603, 0.00608, 8.655191], [5.317788, -1.757035, 8.557774], [10.530045, 5.296304, 8.570891], [7.009453, 0.541597, 8.554681], [6.389475, 4.67916, 8.556887], [4.933654, 0.346279, 6.573261], [7.313232, -1.450756, 6.213555], [3.854103, 8.420824, 6.576078], [6.192147, 6.759746, 6.574031], [8.434966, 4.92194, 6.5738]]}}, {"cell": "Σ5(100) twist boundary with one La", "site": "in place of one Au, with the grains slid, 12 neighbours at 3.09–3.16 Å and the next at 3.96", "energy_from_the_grain_eV": -1.188, "k_mesh": [4, 4, 2], "energy_eV": -1309451.1420538272, "stress_GPa": [[0.6203, -0.0204, -0.0447], [-0.0204, 0.5967, 0.0428], [-0.0447, 0.0428, -0.9365]], "total_site_moment_bohr_magnetons": 0.0, "start_made_by": "relaxation in the learned potential PET-OMat", "start_angstrom": {"symbols": ["Au", "Au", "Au", "Au", "Au", "Au", "Au", "Au", "Au", "Au", "Au", "Au", "Au", "Au", "Au", "Au", "Au", "Au", "Au", "Au", "Au", "Au", "Au", "Au", "Au", "Au", "La", "Au", "Au", "Au", "Au", "Au", "Au", "Au", "Au", "Au", "Au", "Au", "Au", "Au", "Au", "Au", "Au", "Au", "Au", "Au", "Au", "Au", "Au", "Au", "Au", "Au", "Au", "Au", "Au", "Au", "Au", "Au", "Au", "Au", "Au", "Au", "Au", "Au", "Au", "Au", "Au", "Au", "Au", "Au", "Au", "Au", "Au", "Au", "Au", "Au", "Au", "Au", "Au", "Au", "Au", "Au", "Au", "Au", "Au", "Au", "Au", "Au", "Au", "Au", "Au", "Au", "Au", "Au", "Au", "Au", "Au", "Au", "Au", "Au"], "cell": [[8.748961, -2.91632, 0.0], [2.91632, 8.748961, 0.0], [1.749792, -0.583264, 21.268301]], "positions": [[9.869551, 2.040075, 17.249531], [4.147886, 1.986358, 17.241711], [4.102152, 4.863418, 17.237909], [6.971422, 1.988232, 17.259439], [9.954636, -0.878299, 16.943415], [11.403878, 3.507637, 19.206051], [5.603139, 3.518733, 19.288595], [8.501373, 0.536939, 19.290851], [2.644784, 0.597337, 19.290792], [2.629808, 3.446749, 19.225533], [-0.563747, -0.301793, -0.001783], [9.948884, -0.88356, 21.335644], [9.955808, 2.054475, 21.273494], [2.369612, 2.638139, 0.071537], [2.355608, 5.553654, 0.002178], [0.867228, 1.104291, 2.127486], [9.658349, 1.188216, 2.010071], [9.670529, 4.140267, 2.087242], [3.872709, 4.076006, 2.125859], [6.693397, 1.177328, 2.116987], [2.275763, 2.613596, 4.075158], [2.366754, 5.473133, 4.093212], [5.285433, 2.634843, 4.416709], [8.181707, -0.195551, 4.079783], [8.285897, 2.639964, 4.101821], [3.267063, 2.54952, 14.750635], [11.378109, 3.495705, 15.002213], [5.207194, 4.600625, 14.728743], [7.511237, 2.858405, 14.742892], [9.548439, 0.945136, 14.752699], [5.302282, 2.583378, 12.724299], [4.666381, 6.767044, 12.638889], [9.92516, -0.876133, 12.603089], [9.358169, 3.183798, 12.635988], [11.726159, 1.472395, 12.647258], [10.233282, -2.88172, 10.597318], [9.628052, 1.153888, 10.618321], [3.230621, 2.3186, 10.587012], [11.38756, 3.504508, 10.626503], [4.985669, 4.674785, 10.601374], [9.329828, 3.164301, 8.550737], [2.881406, 4.403997, 8.557886], [5.247588, 2.620065, 8.624976], [4.722589, 6.718847, 8.558777], [9.942946, -0.814684, 8.518565], [11.438579, 3.553515, 6.582323], [4.895963, 4.629458, 6.553827], [7.230396, 3.017371, 6.552391], [9.634262, 1.164831, 6.227676], [3.279465, 2.292117, 6.553161], [4.153296, -0.838973, 17.257446], [9.922474, 5.030032, 17.231415], [6.983249, -0.850584, 17.261083], [1.254527, -0.87763, 17.239166], [7.027702, 4.94469, 16.941672], [5.569748, 0.584288, 19.347568], [8.511735, -2.283222, 19.223884], [5.612391, 6.382522, 19.216704], [8.443032, 3.507529, 19.221071], [8.443553, 6.404482, 19.299703], [5.301962, 2.618412, 0.055392], [7.023174, 4.949994, 21.332273], [4.090104, -0.865707, 21.350861], [8.198581, 5.526721, 0.003896], [5.279087, -0.309642, 0.071401], [6.726092, 4.023775, 2.107395], [3.825527, -1.762358, 2.027859], [3.843015, 1.228721, 2.125597], [6.780007, -1.777074, 2.109222], [3.761647, 7.00623, 2.105631], [8.122383, 5.507244, 4.08342], [5.2773, -0.381955, 4.088975], [11.115839, 5.540165, 4.420907], [5.27281, 5.637266, 4.090659], [2.442563, -0.270805, 4.10948], [8.815962, 5.353332, 14.737959], [5.549405, 0.578436, 15.084727], [7.842806, -1.350266, 14.743674], [10.313459, -2.697087, 14.729811], [6.51936, 7.064666, 14.754665], [11.042412, 5.543071, 12.640949], [7.546514, 0.84956, 12.727481], [7.011268, 4.960339, 12.600785], [3.566152, 0.35887, 12.716619], [5.803209, -1.390111, 12.735507], [7.289908, 2.909999, 10.587602], [6.745155, 7.03714, 10.609227], [9.021494, 5.276115, 10.599396], [5.562838, 0.593481, 10.626877], [7.856359, -1.121726, 10.591264], [3.502824, 0.23823, 8.51152], [5.800978, -1.411262, 8.523537], [11.076749, 5.54839, 8.655411], [7.653867, 0.892535, 8.513967], [7.019994, 5.028225, 8.524592], [5.62624, 0.654819, 6.550636], [7.827212, -1.214248, 6.537789], [4.304709, 8.818476, 6.566955], [6.712507, 6.995375, 6.225844], [9.116293, 5.21144, 6.572112]]}, "relaxed_by_dft_angstrom": {"symbols": ["Au", "Au", "Au", "Au", "Au", "Au", "Au", "Au", "Au", "Au", "Au", "Au", "Au", "Au", "Au", "Au", "Au", "Au", "Au", "Au", "Au", "Au", "Au", "Au", "Au", "Au", "La", "Au", "Au", "Au", "Au", "Au", "Au", "Au", "Au", "Au", "Au", "Au", "Au", "Au", "Au", "Au", "Au", "Au", "Au", "Au", "Au", "Au", "Au", "Au", "Au", "Au", "Au", "Au", "Au", "Au", "Au", "Au", "Au", "Au", "Au", "Au", "Au", "Au", "Au", "Au", "Au", "Au", "Au", "Au", "Au", "Au", "Au", "Au", "Au", "Au", "Au", "Au", "Au", "Au", "Au", "Au", "Au", "Au", "Au", "Au", "Au", "Au", "Au", "Au", "Au", "Au", "Au", "Au", "Au", "Au", "Au", "Au", "Au", "Au"], "cell": [[8.748961, -2.91632, 0.0], [2.91632, 8.748961, 0.0], [1.749792, -0.583264, 21.268301]], "positions": [[9.8784, 2.003937, 17.270743], [4.154075, 2.010667, 17.24897], [4.1309, 4.893012, 17.266844], [7.00456, 1.986786, 17.243982], [9.939404, -0.874838, 16.928885], [11.39792, 3.497302, 19.21807], [5.604772, 3.487812, 19.284333], [8.483482, 0.534261, 19.289669], [2.657572, 0.623924, 19.290862], [2.633828, 3.453383, 19.242553], [-0.561252, -0.303462, 0.003824], [9.937772, -0.883802, 21.327871], [9.941195, 2.057591, 21.277006], [2.374745, 2.63858, 0.077924], [2.363308, 5.548664, 0.011113], [0.870564, 1.12118, 2.126303], [9.644525, 1.190201, 2.009677], [9.672278, 4.121044, 2.093594], [3.871055, 4.06822, 2.126042], [6.69739, 1.189267, 2.123829], [2.289037, 2.627132, 4.06983], [2.374349, 5.48072, 4.09389], [5.269248, 2.641487, 4.43398], [8.182431, -0.216178, 4.082575], [8.266509, 2.641936, 4.087555], [3.286852, 2.517275, 14.735589], [11.388537, 3.508234, 15.032468], [5.186593, 4.586685, 14.745157], [7.488855, 2.863936, 14.734988], [9.556259, 0.956515, 14.742822], [5.297997, 2.596672, 12.70417], [4.666076, 6.74449, 12.636648], [9.925234, -0.8697, 12.60306], [9.352718, 3.192974, 12.643147], [11.701647, 1.47412, 12.647406], [10.246281, -2.888622, 10.594792], [9.614659, 1.165389, 10.613597], [3.228518, 2.316618, 10.589056], [11.385303, 3.498165, 10.615165], [4.977485, 4.669609, 10.602739], [9.329258, 3.176742, 8.551259], [2.878664, 4.391574, 8.55418], [5.25085, 2.62999, 8.613578], [4.720488, 6.708594, 8.552484], [9.934499, -0.818894, 8.531268], [11.427032, 3.551228, 6.58099], [4.909375, 4.636425, 6.572592], [7.253445, 2.997894, 6.551897], [9.644297, 1.175012, 6.211915], [3.257158, 2.296578, 6.556117], [4.136372, -0.842116, 17.241472], [9.897439, 5.020452, 17.273135], [6.97839, -0.858345, 17.24118], [1.260624, -0.843617, 17.268336], [7.011818, 4.950602, 16.932891], [5.569348, 0.574, 19.333618], [8.503427, -2.296786, 19.22759], [5.613796, 6.391159, 19.226955], [8.437832, 3.521648, 19.228118], [8.444736, 6.422547, 19.309186], [5.302091, 2.616935, 0.057371], [7.013365, 4.948876, 21.325377], [4.077692, -0.860457, 21.343155], [8.202244, 5.526177, 0.016919], [5.284433, -0.31384, 0.075653], [6.727365, 4.043072, 2.113342], [3.810583, -1.759887, 2.022967], [3.843299, 1.206889, 2.115965], [6.78162, -1.784432, 2.10968], [3.763487, 7.016228, 2.11568], [8.134984, 5.529597, 4.081371], [5.290229, -0.367295, 4.081995], [11.108115, 5.544573, 4.436865], [5.269728, 5.618035, 4.095301], [2.428281, -0.272581, 4.088364], [8.841694, 5.337888, 14.74716], [5.559167, 0.586702, 15.084641], [7.832996, -1.346563, 14.725271], [10.303678, -2.697834, 14.744233], [6.535791, 7.064476, 14.723792], [11.070804, 5.538001, 12.626969], [7.5414, 0.848581, 12.722778], [7.010736, 4.968002, 12.605301], [3.560235, 0.345015, 12.719448], [5.806106, -1.402687, 12.721606], [7.289088, 2.908696, 10.58967], [6.74282, 7.03931, 10.603997], [9.029973, 5.275927, 10.601961], [5.553934, 0.592236, 10.613976], [7.85439, -1.12216, 10.594392], [3.508836, 0.238754, 8.502446], [5.813852, -1.426024, 8.518076], [11.092558, 5.55709, 8.645819], [7.644851, 0.889194, 8.504868], [7.018388, 5.026874, 8.53382], [5.608097, 0.65406, 6.546084], [7.844027, -1.208698, 6.553388], [4.333943, 8.797833, 6.561934], [6.736432, 7.004511, 6.209547], [9.109183, 5.204917, 6.567695]]}}, {"cell": "Σ5(100) twist boundary with one La", "site": "in place of one Au, 0.5 Å from site 3, 12 neighbours at 2.99–3.32 Å and the next at 3.69", "energy_from_the_grain_eV": -0.747, "k_mesh": [4, 4, 2], "energy_eV": -1309450.6769505327, "stress_GPa": [[0.0265, -0.098, -0.3682], [-0.098, 0.2176, -0.1021], [-0.3682, -0.1021, -1.1827]], "total_site_moment_bohr_magnetons": 0.0, "start_made_by": "relaxation in the learned potential PET-OMat", "start_angstrom": {"symbols": ["Au", "Au", "Au", "Au", "Au", "Au", "Au", "Au", "Au", "Au", "Au", "Au", "Au", "Au", "Au", "Au", "Au", "Au", "Au", "Au", "Au", "Au", "Au", "Au", "Au", "Au", "Au", "Au", "Au", "Au", "Au", "Au", "Au", "Au", "Au", "Au", "Au", "Au", "Au", "Au", "Au", "Au", "Au", "Au", "Au", "Au", "Au", "Au", "Au", "Au", "Au", "Au", "Au", "Au", "Au", "Au", "Au", "Au", "Au", "Au", "Au", "Au", "Au", "Au", "Au", "Au", "Au", "Au", "Au", "La", "Au", "Au", "Au", "Au", "Au", "Au", "Au", "Au", "Au", "Au", "Au", "Au", "Au", "Au", "Au", "Au", "Au", "Au", "Au", "Au", "Au", "Au", "Au", "Au", "Au", "Au", "Au", "Au", "Au", "Au"], "cell": [[8.748961, -2.91632, 0.0], [2.91632, 8.748961, 0.0], [1.749792, -0.583264, 21.268301]], "positions": [[10.426054, 2.310144, 17.158012], [4.662525, 2.397358, 16.832374], [4.568683, 5.363754, 17.178505], [7.59653, 2.365684, 17.186006], [10.330312, -0.592667, 17.108358], [11.793295, 3.816653, 19.165193], [6.027614, 3.793794, 19.139348], [8.942083, 0.881432, 19.225555], [3.139974, 0.967122, 19.115294], [3.130018, 3.809004, 19.101786], [-0.08666, 0.003761, -0.113059], [10.349314, -0.578415, 21.176548], [10.318626, 2.32825, 21.250706], [2.81139, 2.984769, -0.166221], [2.733069, 5.895442, 0.026303], [1.4443, 1.59075, 1.832566], [9.949315, 1.473512, 2.033683], [9.82684, 4.28224, 2.169063], [4.100806, 4.244595, 1.991271], [7.132381, 1.260807, 2.087864], [2.819942, 2.705586, 4.014886], [2.596542, 5.46786, 4.194171], [5.620192, 2.451, 4.269402], [8.788497, -0.368577, 4.129773], [8.484727, 2.691684, 4.296026], [2.792594, 2.073029, 14.711777], [10.978778, 3.334009, 14.729517], [4.457668, 4.388922, 14.67933], [6.767643, 2.757958, 14.672717], [9.09311, 0.948713, 15.023887], [4.788909, 2.389296, 12.633938], [4.276792, 6.491442, 12.741647], [9.501429, -1.04358, 12.723026], [8.892543, 2.962199, 12.733263], [11.173662, 1.266434, 12.730431], [9.82533, -3.117761, 10.678199], [9.214623, 0.95594, 10.672811], [2.781354, 2.116172, 10.639853], [10.988138, 3.297134, 10.661325], [4.537145, 4.467735, 10.674556], [8.943046, 2.987541, 8.673323], [2.512885, 4.173764, 8.617058], [4.869215, 2.441001, 8.644963], [4.33385, 6.489361, 8.599419], [9.509924, -1.062065, 8.58534], [11.017068, 3.393425, 6.70787], [4.426004, 4.340804, 6.483966], [6.953615, 2.797848, 6.62453], [9.339752, 1.036246, 6.445949], [2.786889, 2.052703, 6.635163], [4.589263, -0.631906, 17.194071], [10.486799, 5.29861, 16.834596], [7.452612, -0.465978, 17.145374], [1.752404, -0.574506, 17.229674], [7.461899, 5.240828, 17.152901], [5.99811, 0.905664, 19.125472], [8.899994, -2.050909, 19.103393], [6.06498, 6.676937, 19.274487], [8.943642, 3.831187, 19.192033], [8.992629, 6.667561, 19.160787], [5.652075, 2.805862, -0.021966], [7.429265, 5.193084, 21.315141], [4.600095, -0.616293, 21.218093], [8.648997, 5.785807, -0.012641], [5.733531, -0.090018, -0.026616], [6.92744, 4.129988, 2.072995], [4.303757, -1.613203, 2.036415], [4.268468, 1.211157, 2.085902], [7.369156, -1.708571, 2.061284], [4.171589, 7.424126, 2.415453], [8.161805, 5.598036, 4.117307], [5.98163, -0.42916, 4.126149], [10.895162, 5.431234, 4.58343], [5.462715, 5.388092, 4.210865], [3.209906, -0.042198, 4.523236], [8.60331, 4.993874, 14.714192], [5.157007, 0.393012, 14.75807], [7.390081, -1.462739, 14.666013], [9.711211, -3.075752, 14.696616], [6.177921, 6.766654, 15.051388], [10.634569, 5.315306, 12.629632], [7.18559, 0.657878, 12.737006], [6.577452, 4.797938, 12.714891], [3.072295, 0.032848, 12.741671], [5.347568, -1.64731, 12.728185], [6.882526, 2.725755, 10.670318], [6.313928, 6.793639, 10.652898], [8.622053, 5.062692, 10.644806], [5.145545, 0.378512, 10.651203], [7.459339, -1.348775, 10.664271], [3.11778, 0.041741, 8.607564], [5.460086, -1.606796, 8.56689], [10.751495, 5.402918, 8.666483], [7.235018, 0.683005, 8.588494], [6.586973, 4.788545, 8.594685], [5.204947, 0.50096, 6.583696], [7.515638, -1.282725, 6.478839], [4.089411, 8.504731, 6.483146], [6.414465, 6.713919, 6.451339], [8.737921, 5.042684, 6.690951]]}, "relaxed_by_dft_angstrom": {"symbols": ["Au", "Au", "Au", "Au", "Au", "Au", "Au", "Au", "Au", "Au", "Au", "Au", "Au", "Au", "Au", "Au", "Au", "Au", "Au", "Au", "Au", "Au", "Au", "Au", "Au", "Au", "Au", "Au", "Au", "Au", "Au", "Au", "Au", "Au", "Au", "Au", "Au", "Au", "Au", "Au", "Au", "Au", "Au", "Au", "Au", "Au", "Au", "Au", "Au", "Au", "Au", "Au", "Au", "Au", "Au", "Au", "Au", "Au", "Au", "Au", "Au", "Au", "Au", "Au", "Au", "Au", "Au", "Au", "Au", "La", "Au", "Au", "Au", "Au", "Au", "Au", "Au", "Au", "Au", "Au", "Au", "Au", "Au", "Au", "Au", "Au", "Au", "Au", "Au", "Au", "Au", "Au", "Au", "Au", "Au", "Au", "Au", "Au", "Au", "Au"], "cell": [[8.748961, -2.91632, 0.0], [2.91632, 8.748961, 0.0], [1.749792, -0.583264, 21.268301]], "positions": [[10.430916, 2.30423, 17.156015], [4.65978, 2.392022, 16.837115], [4.573336, 5.352245, 17.174861], [7.604103, 2.368285, 17.173513], [10.326, -0.601741, 17.107471], [11.805701, 3.800736, 19.168303], [6.035412, 3.790101, 19.126891], [8.929411, 0.886847, 19.213251], [3.138117, 0.962717, 19.120292], [3.131748, 3.80589, 19.102992], [-0.08034, -0.002314, -0.092332], [10.341602, -0.562287, 21.154469], [10.327759, 2.333435, 21.248145], [2.827405, 3.001285, -0.167791], [2.749714, 5.907158, 0.052262], [1.434325, 1.618947, 1.793525], [9.953585, 1.490835, 2.035617], [9.836191, 4.290831, 2.182061], [4.110889, 4.253086, 1.986855], [7.140396, 1.29906, 2.079961], [2.809833, 2.686481, 3.987773], [2.613136, 5.424492, 4.225453], [5.604959, 2.417117, 4.268571], [8.801329, -0.414178, 4.133315], [8.483928, 2.696581, 4.287168], [2.801081, 2.079796, 14.70876], [10.991859, 3.332066, 14.726523], [4.469702, 4.387969, 14.67525], [6.77834, 2.764529, 14.66584], [9.098907, 0.947896, 15.024173], [4.801693, 2.391121, 12.629756], [4.28004, 6.496153, 12.735808], [9.504318, -1.03961, 12.719867], [8.902033, 2.960978, 12.73081], [11.181149, 1.263596, 12.732257], [9.823436, -3.113673, 10.667891], [9.210768, 0.953429, 10.671167], [2.778151, 2.109387, 10.648309], [10.982499, 3.296287, 10.659861], [4.529866, 4.470525, 10.675576], [8.932928, 2.988088, 8.675511], [2.49455, 4.161786, 8.628383], [4.85947, 2.438572, 8.65401], [4.312223, 6.506542, 8.603791], [9.49879, -1.072775, 8.577173], [10.994812, 3.391628, 6.715777], [4.435772, 4.364064, 6.548802], [6.9502, 2.771727, 6.620918], [9.322684, 1.035747, 6.443736], [2.778322, 2.073857, 6.624033], [4.582515, -0.639125, 17.193155], [10.494647, 5.296218, 16.834233], [7.444552, -0.468223, 17.145391], [1.753457, -0.585723, 17.223865], [7.467265, 5.240092, 17.141028], [5.989699, 0.906555, 19.122828], [8.901361, -2.065412, 19.097], [6.055179, 6.67572, 19.272235], [8.951604, 3.834439, 19.183022], [8.989093, 6.663845, 19.153201], [5.664608, 2.833618, -0.033166], [7.423828, 5.209898, 21.319345], [4.593539, -0.625371, 21.216404], [8.664881, 5.787015, -0.031634], [5.734807, -0.071219, -0.045812], [6.949707, 4.169005, 2.062402], [4.335735, -1.596757, 2.007967], [4.267465, 1.205972, 2.064932], [7.369041, -1.684404, 2.04006], [4.199591, 7.473601, 2.511476], [8.132806, 5.646044, 4.129534], [6.019476, -0.415897, 4.123323], [10.840405, 5.390771, 4.612331], [5.452239, 5.294578, 4.22021], [3.254105, -0.023673, 4.55187], [8.622198, 4.991013, 14.706359], [5.164529, 0.397595, 14.763519], [7.401414, -1.461349, 14.664795], [9.719574, -3.067148, 14.697512], [6.185497, 6.766015, 15.045433], [10.647823, 5.318204, 12.624557], [7.18778, 0.656831, 12.738414], [6.578519, 4.803831, 12.713292], [3.077984, 0.035628, 12.748346], [5.350107, -1.650012, 12.738835], [6.883664, 2.721433, 10.674851], [6.306911, 6.802942, 10.653908], [8.612583, 5.061963, 10.651664], [5.141622, 0.369131, 10.653694], [7.452862, -1.351308, 10.670296], [3.114381, 0.049817, 8.595716], [5.447314, -1.625314, 8.562972], [10.726381, 5.407671, 8.660469], [7.225065, 0.671203, 8.598783], [6.566802, 4.785871, 8.609872], [5.204375, 0.497393, 6.597696], [7.504961, -1.297371, 6.486049], [4.093636, 8.507259, 6.460028], [6.380877, 6.705117, 6.43892], [8.689094, 5.012223, 6.687434]]}}, {"cell": "Σ5(100) twist boundary with one La", "site": "in place of one Au, 0.5 Å from site 4, with like sites only 2.85 Å apart, 12 neighbours at 3.00–3.34 Å and the next at 3.73", "energy_from_the_grain_eV": -0.717, "k_mesh": [4, 4, 2], "energy_eV": -1309450.6483624994, "stress_GPa": [[0.0344, -0.1448, -0.3222], [-0.1448, 0.1334, -0.0462], [-0.3222, -0.0462, -1.1668]], "total_site_moment_bohr_magnetons": 0.0, "start_made_by": "relaxation in the learned potential PET-OMat", "start_angstrom": {"symbols": ["Au", "Au", "Au", "Au", "Au", "Au", "Au", "Au", "Au", "Au", "Au", "Au", "Au", "Au", "Au", "Au", "Au", "Au", "Au", "Au", "Au", "Au", "Au", "Au", "Au", "Au", "Au", "Au", "Au", "Au", "Au", "La", "Au", "Au", "Au", "Au", "Au", "Au", "Au", "Au", "Au", "Au", "Au", "Au", "Au", "Au", "Au", "Au", "Au", "Au", "Au", "Au", "Au", "Au", "Au", "Au", "Au", "Au", "Au", "Au", "Au", "Au", "Au", "Au", "Au", "Au", "Au", "Au", "Au", "Au", "Au", "Au", "Au", "Au", "Au", "Au", "Au", "Au", "Au", "Au", "Au", "Au", "Au", "Au", "Au", "Au", "Au", "Au", "Au", "Au", "Au", "Au", "Au", "Au", "Au", "Au", "Au", "Au", "Au", "Au"], "cell": [[8.748961, -2.91632, 0.0], [2.91632, 8.748961, 0.0], [1.749792, -0.583264, 21.268301]], "positions": [[10.823743, 2.360633, 17.33909], [4.979712, 2.413022, 17.137139], [4.923118, 5.443934, 17.088086], [7.921732, 2.441353, 17.097095], [10.788899, -0.453385, 17.336434], [12.212188, 3.911845, 19.238618], [6.355482, 3.860134, 19.24142], [9.252575, 0.946462, 19.300752], [3.485348, 0.911745, 19.201412], [3.522068, 3.870199, 19.29948], [0.224645, 0.081516, 0.029739], [10.739659, -0.531355, 21.295906], [10.730977, 2.388184, 21.296993], [3.131994, 2.957566, 0.023978], [3.136381, 5.933102, 0.033713], [1.71044, 1.485826, 2.076355], [10.370413, 1.541896, 2.114103], [10.383651, 4.379615, 2.107167], [4.530879, 4.446467, 2.010747], [7.50687, 1.533824, 2.089701], [3.085748, 3.002198, 4.080205], [3.16977, 5.914824, 4.137964], [5.939941, 3.000782, 4.017016], [8.954302, -0.042935, 4.041749], [8.863896, 2.904813, 4.387636], [2.003313, 1.729201, 14.738412], [10.299653, 3.142302, 14.835406], [3.606105, 3.959121, 15.212551], [6.461654, 2.867609, 14.775916], [8.653352, 0.801262, 14.901916], [4.503218, 2.54962, 12.714186], [4.082933, 6.221789, 13.113093], [8.890877, -1.291948, 12.679887], [8.594226, 2.710671, 12.649432], [10.783683, 0.950775, 12.794801], [9.482626, -3.302391, 10.678829], [8.894327, 0.740008, 10.607937], [2.48242, 2.012846, 10.621552], [10.722353, 3.04835, 10.672202], [4.290044, 4.314035, 10.570649], [8.692517, 2.808565, 8.577028], [2.300649, 3.976003, 8.527736], [4.570708, 2.285212, 8.460887], [3.965803, 6.318018, 8.582186], [9.200727, -1.237281, 8.535902], [10.706297, 3.155214, 6.548278], [4.395679, 4.315667, 6.222481], [6.685838, 2.431626, 6.518531], [9.026683, 0.858028, 6.557595], [2.479592, 1.925558, 6.485942], [5.01395, -0.527139, 17.226831], [10.545697, 5.241769, 17.17542], [7.921215, -0.547109, 17.234383], [1.913458, -0.381392, 17.03744], [7.733752, 5.334576, 17.263679], [6.389776, 0.981658, 19.214136], [9.284659, -2.006604, 19.243091], [6.315168, 6.813289, 19.224578], [9.248658, 3.833851, 19.274325], [9.2851, 6.77707, 19.267669], [6.043017, 2.985829, 0.053323], [7.793746, 5.321924, 21.295804], [4.889976, -0.532609, 21.276229], [8.947309, 5.883665, 0.033505], [6.043386, 0.069593, 0.020353], [7.53447, 4.414841, 2.07863], [4.527451, -1.365698, 2.115369], [4.556816, 1.466321, 2.089985], [7.452149, -1.398751, 2.001818], [4.57915, 7.371586, 2.09767], [8.91758, 5.933329, 4.07903], [6.07884, 0.103571, 4.118992], [11.763296, 5.893608, 4.040091], [6.048176, 5.808745, 4.066513], [2.992076, -0.011408, 4.395136], [8.258361, 4.997619, 14.628721], [4.638756, 0.71979, 14.80844], [6.708486, -1.295904, 14.903692], [8.93126, -3.184227, 14.837834], [6.327847, 6.957212, 15.157242], [10.211434, 5.113715, 12.584818], [6.7035, 0.591266, 12.720895], [6.487754, 4.567749, 12.480058], [2.769924, 0.070095, 12.664061], [4.975837, -1.696695, 12.685961], [6.596209, 2.499568, 10.526961], [6.014228, 6.659048, 10.583001], [8.384064, 4.86923, 10.445432], [4.814108, 0.283813, 10.602926], [7.078635, -1.521879, 10.587483], [2.819164, -0.028789, 8.63294], [5.216935, -1.846563, 8.448267], [10.423892, 5.211538, 8.507478], [6.88663, 0.444007, 8.513795], [6.297134, 4.57423, 8.473128], [4.836114, 0.216752, 6.513648], [7.315239, -1.487583, 6.205983], [3.745152, 8.330206, 6.578116], [6.035436, 6.701786, 6.593899], [8.305647, 4.81902, 6.463778]]}, "relaxed_by_dft_angstrom": {"symbols": ["Au", "Au", "Au", "Au", "Au", "Au", "Au", "Au", "Au", "Au", "Au", "Au", "Au", "Au", "Au", "Au", "Au", "Au", "Au", "Au", "Au", "Au", "Au", "Au", "Au", "Au", "Au", "Au", "Au", "Au", "Au", "La", "Au", "Au", "Au", "Au", "Au", "Au", "Au", "Au", "Au", "Au", "Au", "Au", "Au", "Au", "Au", "Au", "Au", "Au", "Au", "Au", "Au", "Au", "Au", "Au", "Au", "Au", "Au", "Au", "Au", "Au", "Au", "Au", "Au", "Au", "Au", "Au", "Au", "Au", "Au", "Au", "Au", "Au", "Au", "Au", "Au", "Au", "Au", "Au", "Au", "Au", "Au", "Au", "Au", "Au", "Au", "Au", "Au", "Au", "Au", "Au", "Au", "Au", "Au", "Au", "Au", "Au", "Au", "Au"], "cell": [[8.748961, -2.91632, 0.0], [2.91632, 8.748961, 0.0], [1.749792, -0.583264, 21.268301]], "positions": [[10.81008, 2.348524, 17.337238], [4.961129, 2.406951, 17.138137], [4.925494, 5.442221, 17.055464], [7.911865, 2.426403, 17.095433], [10.732937, -0.471654, 17.339775], [12.213267, 3.885448, 19.240336], [6.345839, 3.858005, 19.22896], [9.247314, 0.950994, 19.306656], [3.468043, 0.917743, 19.199533], [3.521632, 3.857372, 19.285277], [0.226236, 0.070504, 0.028254], [10.735214, -0.531349, 21.289622], [10.732642, 2.387474, 21.288823], [3.133941, 2.961615, 0.030401], [3.144176, 5.927586, 0.030286], [1.705309, 1.489938, 2.070522], [10.376485, 1.542073, 2.101284], [10.388991, 4.380003, 2.099071], [4.543912, 4.447292, 2.0098], [7.51215, 1.543132, 2.096708], [3.084938, 3.006172, 4.071461], [3.167457, 5.915384, 4.128311], [5.931613, 2.989349, 4.024378], [8.960694, -0.036443, 4.040339], [8.863999, 2.913335, 4.380866], [2.026764, 1.682215, 14.755426], [10.27425, 3.178052, 14.854637], [3.548795, 3.938012, 15.233082], [6.441881, 2.889597, 14.773517], [8.664497, 0.797324, 14.890953], [4.51904, 2.539626, 12.698504], [4.137063, 6.209363, 13.213793], [8.933533, -1.291389, 12.673618], [8.605481, 2.698134, 12.649683], [10.794874, 0.952307, 12.805535], [9.487508, -3.320623, 10.686934], [8.89884, 0.741331, 10.606881], [2.493881, 2.029062, 10.597811], [10.735286, 3.052177, 10.68861], [4.28419, 4.325951, 10.585439], [8.690393, 2.810583, 8.587846], [2.295251, 3.996643, 8.521572], [4.562241, 2.291878, 8.460136], [3.966195, 6.314633, 8.571011], [9.204423, -1.232982, 8.527618], [10.699569, 3.170136, 6.54054], [4.386301, 4.319846, 6.218406], [6.680308, 2.44811, 6.530653], [9.019318, 0.874007, 6.552273], [2.476299, 1.940582, 6.486604], [5.020067, -0.520755, 17.239135], [10.572014, 5.249449, 17.22806], [7.901096, -0.522414, 17.236931], [1.885984, -0.402606, 17.032593], [7.742959, 5.318094, 17.251755], [6.376581, 0.984488, 19.232937], [9.267067, -2.017943, 19.25564], [6.315391, 6.808393, 19.211964], [9.235934, 3.836109, 19.276278], [9.280269, 6.775509, 19.27639], [6.042148, 2.983879, 0.058958], [7.79068, 5.324245, 21.295273], [4.885923, -0.528513, 21.276297], [8.950564, 5.87952, 0.035505], [6.044439, 0.072355, 0.032196], [7.537639, 4.413419, 2.080243], [4.536267, -1.373182, 2.10901], [4.552522, 1.457931, 2.100622], [7.46266, -1.39766, 2.003765], [4.589824, 7.383329, 2.104877], [8.915335, 5.929627, 4.078647], [6.080708, 0.090929, 4.12271], [11.758574, 5.895218, 4.039317], [6.045132, 5.805445, 4.062466], [3.001485, -0.001626, 4.38999], [8.233761, 5.001982, 14.603168], [4.667214, 0.729903, 14.791989], [6.681309, -1.295083, 14.908797], [8.857575, -3.139815, 14.848861], [6.36042, 6.984775, 15.194652], [10.226759, 5.111167, 12.584371], [6.731948, 0.569856, 12.712035], [6.504354, 4.5447, 12.436939], [2.783239, 0.091782, 12.635777], [4.960555, -1.689243, 12.677709], [6.595131, 2.482028, 10.511484], [6.006044, 6.656694, 10.583449], [8.407593, 4.871767, 10.444264], [4.824004, 0.267147, 10.583263], [7.101319, -1.533085, 10.589987], [2.803687, -0.032966, 8.629368], [5.211989, -1.843846, 8.457529], [10.438917, 5.223123, 8.4954], [6.888662, 0.428716, 8.502337], [6.29141, 4.579507, 8.480347], [4.830995, 0.227899, 6.519377], [7.3196, -1.494573, 6.203478], [3.764609, 8.325678, 6.559714], [6.051205, 6.701997, 6.584989], [8.315229, 4.825649, 6.479529]]}}], "run_times": ["r²SCAN equation of state in the DFT code (1 atoms): 14 s on 16 vCPUs (Intel Xeon).", "vibrations with the learned potential PET-OMat (108 atoms): 68 s on 16 vCPUs (Intel Xeon).", "search for sites, and vibrations, with the learned potential PET-OMat, 4 runs (96 to 108 atoms): 110 to 319 s each on 16 vCPUs (AMD EPYC).", "r²SCAN relaxation, 7 runs (96 to 108 atoms): 155 to 668 s each on 16 vCPUs (AMD EPYC, Intel Xeon).", "search for the boundary's structure with the learned potential PET-OMat, 3 runs (96 to 100 atoms): 54 to 71 s each on 16 vCPUs (AMD EPYC, Intel Xeon).", "r²SCAN relaxation, 7 runs (96 to 100 atoms): 173 to 427 s each on 60 vCPUs (AMD EPYC)."]}